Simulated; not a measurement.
{"series": "Added H atoms in amorphous In–Ga–Zn oxides with In:Zn = 2:1", "what_changes": "Ga's share of the cations, and the rate of cooling where the members' names differ in it", "about": "These values are gathered from the members' own records, and the series may have further members that aren't given here. A pair of members is compared in the methods that have both. The methods disagree on it if two put it in opposite orders, each by more than any stated margin, and it's otherwise too close to tell if one is within that margin. Signs are counted likewise. A percentage is null where the mean size is within the margin. Agreement between methods doesn't show that they're right.", "quantities": [{"quantity": "the share of sites that aren't at charge +1 with the Fermi level at the conduction edge, before any hop, in %", "methods_and_checks": ["Plane-wave PAW DFT, in periodic amorphous cells of about 72 metal atoms that a learned potential quenched and r²SCAN relaxed. r²SCAN found the structures, and the hybrids are single points there. DD-PBE0 has 1/ε∞ of exact exchange, and HISS is a double range-separated hybrid. \"HSE06, relaxed\" is no single point, but has each structure converged again in HSE06. At each charge DFT relaxed starting structures about the site, and for a full shell that stayed there a learned potential proposed more. The lowest form at the site was taken, which needn't be the lowest in the cell. Where hops were searched, it then settled, step by step, into any lower minimum that it reaches with its electrons kept, either over less than 0.2 eV or, if that minimum is no hop away, by a way no higher than its lowest hop. Values are for the settled form unless they say otherwise. H was searched throughout one sphere, of radius 3.5 Å about an O, so its forms lie at different places. At +1 it's a hydroxyl. At −1 it was searched as H⁻ on metal, and separately as a hydroxyl beside two electrons that metals trap within 4.2 Å of the H, and a level takes the lower of those in each method unless it says otherwise. That second search mostly began by drawing two metals together as the O between them made way. It had no learned potential, hops or settling, so how fast its form arises is unknown, and charge 0 wasn't started from it. A formation energy has the Fermi level at the conduction edge, counts O from ½O₂ and H from ½H₂ at rest, and has Kumagai and Oba's correction for a charge's images. A level (q/q′) is the Fermi level at which those charges tie. Levels are counted from the same method's conduction edge in the perfect cell, with its atoms at rest, so a negative one is in the gap and a positive one in the band. A site that traps nothing in r²SCAN counts as a donor in the hybrids too, in which no search was made. From each method's conduction edge, 29 levels lay on average 0.57 eV higher in r²SCAN than in the RPA with G₀W₀'s edge, and 0.40 higher in HSE06 (19 and 14% of G₀W₀'s gap). DD-PBE0's and HISS's differed from the RPA's by 2 and 5% of it (root mean squares), though their gaps are 17% wider. In a larger sample r²SCAN's offset from the RPA was about 60% greater in Ga₂O₃ than in In-rich films, and HSE06's 35% (from seven and eight levels), so both probably understate a fall in levels with Ga. Shallow forms may ionise in a larger cell, and are commonest in films with little Ga. We found no measured thermodynamic level or formation energy of this defect in an amorphous film, so those and their trends with composition are unchecked. r²SCAN and HSE06 make H a shallow donor in crystalline ZnO, In₂O₃ and β-Ga₂O₃, as H or muonium is observed to be, while DD-PBE0 and HISS put its (+1/−1) level 0.3 eV under β-Ga₂O₃'s conduction edge. In dense amorphous InGaZnO₄ each method makes the lowest H⁺ stabler than the lowest H⁻ up to the conduction edge, in all eight cells, and in HSE06 no neutral atom was stable at any of 58 sites, as measured carriers and muons imply. A hydroxyl beside two trapped electrons, which was searched after that check, is stabler than the cell's lowest H⁺ at the edge in one of them in DD-PBE0 and HISS, and in none in r²SCAN or HSE06. With no bar set, H⁻'s filled level there (at the 50 or so sites where it stood out from the valence band) was on average 27% shallower in HSE06 than a measured state that grows with H but may be OH's, and 3 to 6% deeper in HISS and DD-PBE0. Five of hydrogen's harmonic wavenumbers in crystalline ZnO and In₂O₃ were 5.3% from measured ones in r²SCAN (root mean square, with the stretches' anharmonicity taken out), which just misses our bar of 5%. HSE06's gap of amorphous InGaZnO₄ is 21% under measured ones, and DD-PBE0's and HISS's are 8 to 9% over."], "members": [{"member": "In:Ga:Zn = 2:0:1, cooled at 30 K/ps", "note": "Of 32 sites.", "r²SCAN": 0.0, "HSE06": 0.0, "DD-PBE0": 0.0, "HISS": 0.0}, {"member": "In:Ga:Zn = 2:1:1, cooled at 10 K/ps", "note": "Of 32 sites.", "r²SCAN": 0.0, "HSE06": 0.0, "DD-PBE0": 9.0, "HISS": 6.0}, {"member": "In:Ga:Zn = 2:2:1, cooled at 10 K/ps", "note": "Of 32 sites.", "r²SCAN": 0.0, "HSE06": 0.0, "DD-PBE0": 16.0, "HISS": 12.0}, {"member": "In:Ga:Zn = 2:3:1, cooled at 10 K/ps", "note": "Of 32 sites.", "r²SCAN": 0.0, "HSE06": 0.0}]}, {"quantity": "the mean over sites of the level (+1/−1) from the conduction edge, in eV", "methods_and_checks": ["Plane-wave PAW DFT, in periodic amorphous cells of about 72 metal atoms that a learned potential quenched and r²SCAN relaxed. r²SCAN found the structures, and the hybrids are single points there. DD-PBE0 has 1/ε∞ of exact exchange, and HISS is a double range-separated hybrid. \"HSE06, relaxed\" is no single point, but has each structure converged again in HSE06. At each charge DFT relaxed starting structures about the site, and for a full shell that stayed there a learned potential proposed more. The lowest form at the site was taken, which needn't be the lowest in the cell. Where hops were searched, it then settled, step by step, into any lower minimum that it reaches with its electrons kept, either over less than 0.2 eV or, if that minimum is no hop away, by a way no higher than its lowest hop. Values are for the settled form unless they say otherwise. H was searched throughout one sphere, of radius 3.5 Å about an O, so its forms lie at different places. At +1 it's a hydroxyl. At −1 it was searched as H⁻ on metal, and separately as a hydroxyl beside two electrons that metals trap within 4.2 Å of the H, and a level takes the lower of those in each method unless it says otherwise. That second search mostly began by drawing two metals together as the O between them made way. It had no learned potential, hops or settling, so how fast its form arises is unknown, and charge 0 wasn't started from it. A formation energy has the Fermi level at the conduction edge, counts O from ½O₂ and H from ½H₂ at rest, and has Kumagai and Oba's correction for a charge's images. A level (q/q′) is the Fermi level at which those charges tie. Levels are counted from the same method's conduction edge in the perfect cell, with its atoms at rest, so a negative one is in the gap and a positive one in the band. A site that has no such form, as one that traps nothing, has no value. Two sites of a cell that give the same values, as where they lead to one form, count once. The methods share their sites, so they can agree on a difference that is only the sites' scatter, and the margin is only about one standard error of a difference. From each method's conduction edge, 29 levels lay on average 0.57 eV higher in r²SCAN than in the RPA with G₀W₀'s edge, and 0.40 higher in HSE06 (19 and 14% of G₀W₀'s gap). DD-PBE0's and HISS's differed from the RPA's by 2 and 5% of it (root mean squares), though their gaps are 17% wider. In a larger sample r²SCAN's offset from the RPA was about 60% greater in Ga₂O₃ than in In-rich films, and HSE06's 35% (from seven and eight levels), so both probably understate a fall in levels with Ga. Shallow forms may ionise in a larger cell, and are commonest in films with little Ga. We found no measured thermodynamic level or formation energy of this defect in an amorphous film, so those and their trends with composition are unchecked. r²SCAN and HSE06 make H a shallow donor in crystalline ZnO, In₂O₃ and β-Ga₂O₃, as H or muonium is observed to be, while DD-PBE0 and HISS put its (+1/−1) level 0.3 eV under β-Ga₂O₃'s conduction edge. In dense amorphous InGaZnO₄ each method makes the lowest H⁺ stabler than the lowest H⁻ up to the conduction edge, in all eight cells, and in HSE06 no neutral atom was stable at any of 58 sites, as measured carriers and muons imply. A hydroxyl beside two trapped electrons, which was searched after that check, is stabler than the cell's lowest H⁺ at the edge in one of them in DD-PBE0 and HISS, and in none in r²SCAN or HSE06. With no bar set, H⁻'s filled level there (at the 50 or so sites where it stood out from the valence band) was on average 27% shallower in HSE06 than a measured state that grows with H but may be OH's, and 3 to 6% deeper in HISS and DD-PBE0. Five of hydrogen's harmonic wavenumbers in crystalline ZnO and In₂O₃ were 5.3% from measured ones in r²SCAN (root mean square, with the stretches' anharmonicity taken out), which just misses our bar of 5%. HSE06's gap of amorphous InGaZnO₄ is 21% under measured ones, and DD-PBE0's and HISS's are 8 to 9% over."], "members": [{"member": "In:Ga:Zn = 2:0:1, cooled at 30 K/ps", "note": "Over 26 of 32 sites, with a standard error of about 0.05. At 17 of those 26 sites it rests on a form that is shallow in r²SCAN, with a filled level over the conduction edge or within 0.3 eV of it, and half or more of such forms ionised in a larger cell.", "r²SCAN": 1.15, "HSE06": 1.01, "DD-PBE0": 0.73, "HISS": 0.73, "HSE06, relaxed": 0.96}, {"member": "In:Ga:Zn = 2:1:1, cooled at 10 K/ps", "note": "Over 26 of 32 sites, with a standard error of about 0.05. At 16 of those 26 sites it rests on a form that is shallow in r²SCAN, with a filled level over the conduction edge or within 0.3 eV of it, and half or more of such forms ionised in a larger cell.", "r²SCAN": 0.93, "HSE06": 0.77, "DD-PBE0": 0.41, "HISS": 0.49, "HSE06, relaxed": 0.72}, {"member": "In:Ga:Zn = 2:2:1, cooled at 10 K/ps", "note": "Over 30 of 32 sites, with a standard error of about 0.04. At 8 of those 30 sites it rests on a form that is shallow in r²SCAN, with a filled level over the conduction edge or within 0.3 eV of it, and half or more of such forms ionised in a larger cell.", "r²SCAN": 0.83, "HSE06": 0.64, "DD-PBE0": 0.25, "HISS": 0.36, "HSE06, relaxed": 0.6}, {"member": "In:Ga:Zn = 2:3:1, cooled at 10 K/ps", "note": "Over 30 of 32 sites, with a standard error of about 0.05. At 7 of those 30 sites it rests on a form that is shallow in r²SCAN, with a filled level over the conduction edge or within 0.3 eV of it, and half or more of such forms ionised in a larger cell.", "r²SCAN": 0.82, "HSE06": 0.61, "DD-PBE0": 0.2, "HISS": 0.28, "HSE06, relaxed": 0.57}], "agreement": {"margin": 0.07, "all methods": {"on_each_member's_sign": {"agree": 4, "disagree": 0}, "on_each_pair's_order": {"agree": 5, "disagree": 0, "too_close_to_tell": 1}}, "HSE06 against r²SCAN": {"on_each_member's_sign": {"agree": 4, "disagree": 0}, "on_each_pair's_order": {"agree": 5, "disagree": 0, "too_close_to_tell": 1}, "mean_difference": -0.175, "mean_absolute_difference_as_percent_of_the_mean_size": 18.8, "mean_absolute_difference_in_changes_between_members_as_percent_of_their_mean_size": 22.0}, "DD-PBE0 against r²SCAN": {"on_each_member's_sign": {"agree": 4, "disagree": 0}, "on_each_pair's_order": {"agree": 5, "disagree": 0, "too_close_to_tell": 1}, "mean_difference": -0.535, "mean_absolute_difference_as_percent_of_the_mean_size": 57.4, "mean_absolute_difference_in_changes_between_members_as_percent_of_their_mean_size": 60.6}, "HISS against r²SCAN": {"on_each_member's_sign": {"agree": 4, "disagree": 0}, "on_each_pair's_order": {"agree": 5, "disagree": 0, "too_close_to_tell": 1}, "mean_difference": -0.467, "mean_absolute_difference_as_percent_of_the_mean_size": 50.1, "mean_absolute_difference_in_changes_between_members_as_percent_of_their_mean_size": 35.8}, "HSE06, relaxed against r²SCAN": {"on_each_member's_sign": {"agree": 4, "disagree": 0}, "on_each_pair's_order": {"agree": 5, "disagree": 0, "too_close_to_tell": 1}, "mean_difference": -0.22, "mean_absolute_difference_as_percent_of_the_mean_size": 23.6, "mean_absolute_difference_in_changes_between_members_as_percent_of_their_mean_size": 18.3}}}, {"quantity": "the mean over sites of the level (+1/−1) from the conduction edge once each charge has made the most downhill of its lowest few hops, if any, in eV", "methods_and_checks": ["Plane-wave PAW DFT, in periodic amorphous cells of about 72 metal atoms that a learned potential quenched and r²SCAN relaxed. r²SCAN found the structures, and the hybrids are single points there. DD-PBE0 has 1/ε∞ of exact exchange, and HISS is a double range-separated hybrid. \"HSE06, relaxed\" is no single point, but has each structure converged again in HSE06. At each charge DFT relaxed starting structures about the site, and for a full shell that stayed there a learned potential proposed more. The lowest form at the site was taken, which needn't be the lowest in the cell. Where hops were searched, it then settled, step by step, into any lower minimum that it reaches with its electrons kept, either over less than 0.2 eV or, if that minimum is no hop away, by a way no higher than its lowest hop. Values are for the settled form unless they say otherwise. H was searched throughout one sphere, of radius 3.5 Å about an O, so its forms lie at different places. At +1 it's a hydroxyl. At −1 it was searched as H⁻ on metal, and separately as a hydroxyl beside two electrons that metals trap within 4.2 Å of the H, and a level takes the lower of those in each method unless it says otherwise. That second search mostly began by drawing two metals together as the O between them made way. It had no learned potential, hops or settling, so how fast its form arises is unknown, and charge 0 wasn't started from it. A formation energy has the Fermi level at the conduction edge, counts O from ½O₂ and H from ½H₂ at rest, and has Kumagai and Oba's correction for a charge's images. A level (q/q′) is the Fermi level at which those charges tie. Levels are counted from the same method's conduction edge in the perfect cell, with its atoms at rest, so a negative one is in the gap and a positive one in the band. A site that has no such form, as one that traps nothing, has no value. Two sites of a cell that give the same values, as where they lead to one form, count once. The methods share their sites, so they can agree on a difference that is only the sites' scatter, and the margin is only about one standard error of a difference. From each method's conduction edge, 29 levels lay on average 0.57 eV higher in r²SCAN than in the RPA with G₀W₀'s edge, and 0.40 higher in HSE06 (19 and 14% of G₀W₀'s gap). DD-PBE0's and HISS's differed from the RPA's by 2 and 5% of it (root mean squares), though their gaps are 17% wider. In a larger sample r²SCAN's offset from the RPA was about 60% greater in Ga₂O₃ than in In-rich films, and HSE06's 35% (from seven and eight levels), so both probably understate a fall in levels with Ga. Shallow forms may ionise in a larger cell, and are commonest in films with little Ga. We found no measured thermodynamic level or formation energy of this defect in an amorphous film, so those and their trends with composition are unchecked. r²SCAN and HSE06 make H a shallow donor in crystalline ZnO, In₂O₃ and β-Ga₂O₃, as H or muonium is observed to be, while DD-PBE0 and HISS put its (+1/−1) level 0.3 eV under β-Ga₂O₃'s conduction edge. In dense amorphous InGaZnO₄ each method makes the lowest H⁺ stabler than the lowest H⁻ up to the conduction edge, in all eight cells, and in HSE06 no neutral atom was stable at any of 58 sites, as measured carriers and muons imply. A hydroxyl beside two trapped electrons, which was searched after that check, is stabler than the cell's lowest H⁺ at the edge in one of them in DD-PBE0 and HISS, and in none in r²SCAN or HSE06. With no bar set, H⁻'s filled level there (at the 50 or so sites where it stood out from the valence band) was on average 27% shallower in HSE06 than a measured state that grows with H but may be OH's, and 3 to 6% deeper in HISS and DD-PBE0. Five of hydrogen's harmonic wavenumbers in crystalline ZnO and In₂O₃ were 5.3% from measured ones in r²SCAN (root mean square, with the stretches' anharmonicity taken out), which just misses our bar of 5%. HSE06's gap of amorphous InGaZnO₄ is 21% under measured ones, and DD-PBE0's and HISS's are 8 to 9% over."], "members": [{"member": "In:Ga:Zn = 2:0:1, cooled at 30 K/ps", "note": "Over 26 of 32 sites, with a standard error of about 0.05. At 17 of those 26 sites it rests on a form that is shallow in r²SCAN, with a filled level over the conduction edge or within 0.3 eV of it, and half or more of such forms ionised in a larger cell.", "r²SCAN": 1.16, "HSE06": 1.02, "DD-PBE0": 0.73, "HISS": 0.74, "HSE06, relaxed": 0.97}, {"member": "In:Ga:Zn = 2:1:1, cooled at 10 K/ps", "note": "Over 28 of 32 sites, with a standard error of about 0.05. At 17 of those 28 sites it rests on a form that is shallow in r²SCAN, with a filled level over the conduction edge or within 0.3 eV of it, and half or more of such forms ionised in a larger cell.", "r²SCAN": 0.95, "HSE06": 0.79, "DD-PBE0": 0.44, "HISS": 0.51, "HSE06, relaxed": 0.75}, {"member": "In:Ga:Zn = 2:2:1, cooled at 10 K/ps", "note": "Over 30 of 32 sites, with a standard error of about 0.04. At 8 of those 30 sites it rests on a form that is shallow in r²SCAN, with a filled level over the conduction edge or within 0.3 eV of it, and half or more of such forms ionised in a larger cell.", "r²SCAN": 0.84, "HSE06": 0.65, "DD-PBE0": 0.25, "HISS": 0.36, "HSE06, relaxed": 0.6}, {"member": "In:Ga:Zn = 2:3:1, cooled at 10 K/ps", "note": "Over 30 of 32 sites, with a standard error of about 0.05. At 7 of those 30 sites it rests on a form that is shallow in r²SCAN, with a filled level over the conduction edge or within 0.3 eV of it, and half or more of such forms ionised in a larger cell.", "r²SCAN": 0.81, "HSE06": 0.61, "DD-PBE0": 0.2, "HISS": 0.28, "HSE06, relaxed": 0.57}], "agreement": {"margin": 0.07, "all methods": {"on_each_member's_sign": {"agree": 4, "disagree": 0}, "on_each_pair's_order": {"agree": 5, "disagree": 0, "too_close_to_tell": 1}}, "HSE06 against r²SCAN": {"on_each_member's_sign": {"agree": 4, "disagree": 0}, "on_each_pair's_order": {"agree": 5, "disagree": 0, "too_close_to_tell": 1}, "mean_difference": -0.172, "mean_absolute_difference_as_percent_of_the_mean_size": 18.4, "mean_absolute_difference_in_changes_between_members_as_percent_of_their_mean_size": 18.1}, "DD-PBE0 against r²SCAN": {"on_each_member's_sign": {"agree": 4, "disagree": 0}, "on_each_pair's_order": {"agree": 5, "disagree": 0, "too_close_to_tell": 1}, "mean_difference": -0.535, "mean_absolute_difference_as_percent_of_the_mean_size": 56.9, "mean_absolute_difference_in_changes_between_members_as_percent_of_their_mean_size": 53.4}, "HISS against r²SCAN": {"on_each_member's_sign": {"agree": 4, "disagree": 0}, "on_each_pair's_order": {"agree": 5, "disagree": 0, "too_close_to_tell": 1}, "mean_difference": -0.467, "mean_absolute_difference_as_percent_of_the_mean_size": 49.7, "mean_absolute_difference_in_changes_between_members_as_percent_of_their_mean_size": 31.9}, "HSE06, relaxed against r²SCAN": {"on_each_member's_sign": {"agree": 4, "disagree": 0}, "on_each_pair's_order": {"agree": 5, "disagree": 0, "too_close_to_tell": 1}, "mean_difference": -0.217, "mean_absolute_difference_as_percent_of_the_mean_size": 23.1, "mean_absolute_difference_in_changes_between_members_as_percent_of_their_mean_size": 16.4}}}, {"quantity": "the mean over sites of the formation energy at charge +1, in eV", "methods_and_checks": ["Plane-wave PAW DFT, in periodic amorphous cells of about 72 metal atoms that a learned potential quenched and r²SCAN relaxed. r²SCAN found the structures, and the hybrids are single points there. DD-PBE0 has 1/ε∞ of exact exchange, and HISS is a double range-separated hybrid. \"HSE06, relaxed\" is no single point, but has each structure converged again in HSE06. At each charge DFT relaxed starting structures about the site, and for a full shell that stayed there a learned potential proposed more. The lowest form at the site was taken, which needn't be the lowest in the cell. Where hops were searched, it then settled, step by step, into any lower minimum that it reaches with its electrons kept, either over less than 0.2 eV or, if that minimum is no hop away, by a way no higher than its lowest hop. Values are for the settled form unless they say otherwise. H was searched throughout one sphere, of radius 3.5 Å about an O, so its forms lie at different places. At +1 it's a hydroxyl. At −1 it was searched as H⁻ on metal, and separately as a hydroxyl beside two electrons that metals trap within 4.2 Å of the H, and a level takes the lower of those in each method unless it says otherwise. That second search mostly began by drawing two metals together as the O between them made way. It had no learned potential, hops or settling, so how fast its form arises is unknown, and charge 0 wasn't started from it. A formation energy has the Fermi level at the conduction edge, counts O from ½O₂ and H from ½H₂ at rest, and has Kumagai and Oba's correction for a charge's images. A level (q/q′) is the Fermi level at which those charges tie. Levels are counted from the same method's conduction edge in the perfect cell, with its atoms at rest, so a negative one is in the gap and a positive one in the band. A site that has no such form, as one that traps nothing, has no value. Two sites of a cell that give the same values, as where they lead to one form, count once. The methods share their sites, so they can agree on a difference that is only the sites' scatter, and the margin is only about one standard error of a difference. From each method's conduction edge, 29 levels lay on average 0.57 eV higher in r²SCAN than in the RPA with G₀W₀'s edge, and 0.40 higher in HSE06 (19 and 14% of G₀W₀'s gap). DD-PBE0's and HISS's differed from the RPA's by 2 and 5% of it (root mean squares), though their gaps are 17% wider. In a larger sample r²SCAN's offset from the RPA was about 60% greater in Ga₂O₃ than in In-rich films, and HSE06's 35% (from seven and eight levels), so both probably understate a fall in levels with Ga. Shallow forms may ionise in a larger cell, and are commonest in films with little Ga. We found no measured thermodynamic level or formation energy of this defect in an amorphous film, so those and their trends with composition are unchecked. r²SCAN and HSE06 make H a shallow donor in crystalline ZnO, In₂O₃ and β-Ga₂O₃, as H or muonium is observed to be, while DD-PBE0 and HISS put its (+1/−1) level 0.3 eV under β-Ga₂O₃'s conduction edge. In dense amorphous InGaZnO₄ each method makes the lowest H⁺ stabler than the lowest H⁻ up to the conduction edge, in all eight cells, and in HSE06 no neutral atom was stable at any of 58 sites, as measured carriers and muons imply. A hydroxyl beside two trapped electrons, which was searched after that check, is stabler than the cell's lowest H⁺ at the edge in one of them in DD-PBE0 and HISS, and in none in r²SCAN or HSE06. With no bar set, H⁻'s filled level there (at the 50 or so sites where it stood out from the valence band) was on average 27% shallower in HSE06 than a measured state that grows with H but may be OH's, and 3 to 6% deeper in HISS and DD-PBE0. Five of hydrogen's harmonic wavenumbers in crystalline ZnO and In₂O₃ were 5.3% from measured ones in r²SCAN (root mean square, with the stretches' anharmonicity taken out), which just misses our bar of 5%. HSE06's gap of amorphous InGaZnO₄ is 21% under measured ones, and DD-PBE0's and HISS's are 8 to 9% over."], "members": [{"member": "In:Ga:Zn = 2:0:1, cooled at 30 K/ps", "note": "Over 29 of 32 sites, with a standard error of about 0.04.", "r²SCAN": -1.4, "HSE06": -1.27, "DD-PBE0": -0.99, "HISS": -0.97, "HSE06, relaxed": -1.22}, {"member": "In:Ga:Zn = 2:1:1, cooled at 10 K/ps", "note": "Over 31 of 32 sites, with a standard error of about 0.04.", "r²SCAN": -0.99, "HSE06": -0.82, "DD-PBE0": -0.46, "HISS": -0.48, "HSE06, relaxed": -0.78}, {"member": "In:Ga:Zn = 2:2:1, cooled at 10 K/ps", "note": "Over 32 of 32 sites, with a standard error of about 0.04.", "r²SCAN": -0.92, "HSE06": -0.73, "DD-PBE0": -0.33, "HISS": -0.39, "HSE06, relaxed": -0.69}, {"member": "In:Ga:Zn = 2:3:1, cooled at 10 K/ps", "note": "Over 31 of 32 sites, with a standard error of about 0.05.", "r²SCAN": -0.87, "HSE06": -0.69, "DD-PBE0": -0.28, "HISS": -0.36, "HSE06, relaxed": -0.65}], "agreement": {"margin": 0.06, "all methods": {"on_each_member's_sign": {"agree": 4, "disagree": 0}, "on_each_pair's_order": {"agree": 5, "disagree": 0, "too_close_to_tell": 1}}, "HSE06 against r²SCAN": {"on_each_member's_sign": {"agree": 4, "disagree": 0}, "on_each_pair's_order": {"agree": 5, "disagree": 0, "too_close_to_tell": 1}, "mean_difference": 0.168, "mean_absolute_difference_as_percent_of_the_mean_size": 16.0, "mean_absolute_difference_in_changes_between_members_as_percent_of_their_mean_size": 11.4}, "DD-PBE0 against r²SCAN": {"on_each_member's_sign": {"agree": 4, "disagree": 0}, "on_each_pair's_order": {"agree": 5, "disagree": 0, "too_close_to_tell": 1}, "mean_difference": 0.53, "mean_absolute_difference_as_percent_of_the_mean_size": 50.7, "mean_absolute_difference_in_changes_between_members_as_percent_of_their_mean_size": 36.1}, "HISS against r²SCAN": {"on_each_member's_sign": {"agree": 4, "disagree": 0}, "on_each_pair's_order": {"agree": 5, "disagree": 0, "too_close_to_tell": 1}, "mean_difference": 0.495, "mean_absolute_difference_as_percent_of_the_mean_size": 47.4, "mean_absolute_difference_in_changes_between_members_as_percent_of_their_mean_size": 18.1}, "HSE06, relaxed against r²SCAN": {"on_each_member's_sign": {"agree": 4, "disagree": 0}, "on_each_pair's_order": {"agree": 5, "disagree": 0, "too_close_to_tell": 1}, "mean_difference": 0.21, "mean_absolute_difference_as_percent_of_the_mean_size": 20.1, "mean_absolute_difference_in_changes_between_members_as_percent_of_their_mean_size": 9.6}}}, {"quantity": "the mean over sites of the formation energy at charge −1, in eV", "methods_and_checks": ["Plane-wave PAW DFT, in periodic amorphous cells of about 72 metal atoms that a learned potential quenched and r²SCAN relaxed. r²SCAN found the structures, and the hybrids are single points there. DD-PBE0 has 1/ε∞ of exact exchange, and HISS is a double range-separated hybrid. \"HSE06, relaxed\" is no single point, but has each structure converged again in HSE06. At each charge DFT relaxed starting structures about the site, and for a full shell that stayed there a learned potential proposed more. The lowest form at the site was taken, which needn't be the lowest in the cell. Where hops were searched, it then settled, step by step, into any lower minimum that it reaches with its electrons kept, either over less than 0.2 eV or, if that minimum is no hop away, by a way no higher than its lowest hop. Values are for the settled form unless they say otherwise. H was searched throughout one sphere, of radius 3.5 Å about an O, so its forms lie at different places. At +1 it's a hydroxyl. At −1 it was searched as H⁻ on metal, and separately as a hydroxyl beside two electrons that metals trap within 4.2 Å of the H, and a level takes the lower of those in each method unless it says otherwise. That second search mostly began by drawing two metals together as the O between them made way. It had no learned potential, hops or settling, so how fast its form arises is unknown, and charge 0 wasn't started from it. A formation energy has the Fermi level at the conduction edge, counts O from ½O₂ and H from ½H₂ at rest, and has Kumagai and Oba's correction for a charge's images. A level (q/q′) is the Fermi level at which those charges tie. Levels are counted from the same method's conduction edge in the perfect cell, with its atoms at rest, so a negative one is in the gap and a positive one in the band. A site that has no such form, as one that traps nothing, has no value. Two sites of a cell that give the same values, as where they lead to one form, count once. The methods share their sites, so they can agree on a difference that is only the sites' scatter, and the margin is only about one standard error of a difference. From each method's conduction edge, 29 levels lay on average 0.57 eV higher in r²SCAN than in the RPA with G₀W₀'s edge, and 0.40 higher in HSE06 (19 and 14% of G₀W₀'s gap). DD-PBE0's and HISS's differed from the RPA's by 2 and 5% of it (root mean squares), though their gaps are 17% wider. In a larger sample r²SCAN's offset from the RPA was about 60% greater in Ga₂O₃ than in In-rich films, and HSE06's 35% (from seven and eight levels), so both probably understate a fall in levels with Ga. Shallow forms may ionise in a larger cell, and are commonest in films with little Ga. We found no measured thermodynamic level or formation energy of this defect in an amorphous film, so those and their trends with composition are unchecked. r²SCAN and HSE06 make H a shallow donor in crystalline ZnO, In₂O₃ and β-Ga₂O₃, as H or muonium is observed to be, while DD-PBE0 and HISS put its (+1/−1) level 0.3 eV under β-Ga₂O₃'s conduction edge. In dense amorphous InGaZnO₄ each method makes the lowest H⁺ stabler than the lowest H⁻ up to the conduction edge, in all eight cells, and in HSE06 no neutral atom was stable at any of 58 sites, as measured carriers and muons imply. A hydroxyl beside two trapped electrons, which was searched after that check, is stabler than the cell's lowest H⁺ at the edge in one of them in DD-PBE0 and HISS, and in none in r²SCAN or HSE06. With no bar set, H⁻'s filled level there (at the 50 or so sites where it stood out from the valence band) was on average 27% shallower in HSE06 than a measured state that grows with H but may be OH's, and 3 to 6% deeper in HISS and DD-PBE0. Five of hydrogen's harmonic wavenumbers in crystalline ZnO and In₂O₃ were 5.3% from measured ones in r²SCAN (root mean square, with the stretches' anharmonicity taken out), which just misses our bar of 5%. HSE06's gap of amorphous InGaZnO₄ is 21% under measured ones, and DD-PBE0's and HISS's are 8 to 9% over."], "members": [{"member": "In:Ga:Zn = 2:0:1, cooled at 30 K/ps", "note": "Over 26 of 32 sites, with a standard error of about 0.11. At 17 of those 26 sites it rests on a form that is shallow in r²SCAN, with a filled level over the conduction edge or within 0.3 eV of it, and half or more of such forms ionised in a larger cell.", "r²SCAN": 0.92, "HSE06": 0.76, "DD-PBE0": 0.48, "HISS": 0.5, "HSE06, relaxed": 0.71}, {"member": "In:Ga:Zn = 2:1:1, cooled at 10 K/ps", "note": "Over 27 of 32 sites, with a standard error of about 0.08. At 16 of those 27 sites it rests on a form that is shallow in r²SCAN, with a filled level over the conduction edge or within 0.3 eV of it, and half or more of such forms ionised in a larger cell.", "r²SCAN": 0.88, "HSE06": 0.73, "DD-PBE0": 0.38, "HISS": 0.52, "HSE06, relaxed": 0.68}, {"member": "In:Ga:Zn = 2:2:1, cooled at 10 K/ps", "note": "Over 30 of 32 sites, with a standard error of about 0.08. At 8 of those 30 sites it rests on a form that is shallow in r²SCAN, with a filled level over the conduction edge or within 0.3 eV of it, and half or more of such forms ionised in a larger cell.", "r²SCAN": 0.73, "HSE06": 0.55, "DD-PBE0": 0.16, "HISS": 0.32, "HSE06, relaxed": 0.5}, {"member": "In:Ga:Zn = 2:3:1, cooled at 10 K/ps", "note": "Over 31 of 32 sites, with a standard error of about 0.08. At 8 of those 31 sites it rests on a form that is shallow in r²SCAN, with a filled level over the conduction edge or within 0.3 eV of it, and half or more of such forms ionised in a larger cell.", "r²SCAN": 0.78, "HSE06": 0.56, "DD-PBE0": 0.13, "HISS": 0.21, "HSE06, relaxed": 0.51}], "agreement": {"margin": 0.15, "all methods": {"on_each_member's_sign": {"agree": 3, "disagree": 0, "too_close_to_tell": 1}, "on_each_pair's_order": {"agree": 1, "disagree": 0, "too_close_to_tell": 5}}, "HSE06 against r²SCAN": {"on_each_member's_sign": {"agree": 4, "disagree": 0}, "on_each_pair's_order": {"agree": 1, "disagree": 0, "too_close_to_tell": 5}, "mean_difference": -0.177, "mean_absolute_difference_as_percent_of_the_mean_size": 21.5, "mean_absolute_difference_in_changes_between_members_as_percent_of_their_mean_size": null}, "DD-PBE0 against r²SCAN": {"on_each_member's_sign": {"agree": 3, "disagree": 0, "too_close_to_tell": 1}, "on_each_pair's_order": {"agree": 1, "disagree": 0, "too_close_to_tell": 5}, "mean_difference": -0.54, "mean_absolute_difference_as_percent_of_the_mean_size": 65.3, "mean_absolute_difference_in_changes_between_members_as_percent_of_their_mean_size": null}, "HISS against r²SCAN": {"on_each_member's_sign": {"agree": 4, "disagree": 0}, "on_each_pair's_order": {"agree": 1, "disagree": 0, "too_close_to_tell": 5}, "mean_difference": -0.44, "mean_absolute_difference_as_percent_of_the_mean_size": 53.2, "mean_absolute_difference_in_changes_between_members_as_percent_of_their_mean_size": null}, "HSE06, relaxed against r²SCAN": {"on_each_member's_sign": {"agree": 4, "disagree": 0}, "on_each_pair's_order": {"agree": 1, "disagree": 0, "too_close_to_tell": 5}, "mean_difference": -0.228, "mean_absolute_difference_as_percent_of_the_mean_size": 27.5, "mean_absolute_difference_in_changes_between_members_as_percent_of_their_mean_size": null}}}, {"quantity": "the mean over sites of the highest filled Kohn–Sham level with over 8% on H, where that is near or over the valence edge, at charge −1, from the conduction edge, in eV", "methods_and_checks": ["Plane-wave PAW DFT, in periodic amorphous cells of about 72 metal atoms that a learned potential quenched and r²SCAN relaxed. r²SCAN found the structures, and the hybrids are single points there. DD-PBE0 has 1/ε∞ of exact exchange, and HISS is a double range-separated hybrid. \"HSE06, relaxed\" is no single point, but has each structure converged again in HSE06. At each charge DFT relaxed starting structures about the site, and for a full shell that stayed there a learned potential proposed more. The lowest form at the site was taken, which needn't be the lowest in the cell. Where hops were searched, it then settled, step by step, into any lower minimum that it reaches with its electrons kept, either over less than 0.2 eV or, if that minimum is no hop away, by a way no higher than its lowest hop. Values are for the settled form unless they say otherwise. H was searched throughout one sphere, of radius 3.5 Å about an O, so its forms lie at different places. At +1 it's a hydroxyl. At −1 it was searched as H⁻ on metal, and separately as a hydroxyl beside two electrons that metals trap within 4.2 Å of the H, and a level takes the lower of those in each method unless it says otherwise. That second search mostly began by drawing two metals together as the O between them made way. It had no learned potential, hops or settling, so how fast its form arises is unknown, and charge 0 wasn't started from it. A formation energy has the Fermi level at the conduction edge, counts O from ½O₂ and H from ½H₂ at rest, and has Kumagai and Oba's correction for a charge's images. A level (q/q′) is the Fermi level at which those charges tie. Levels are counted from the same method's conduction edge in the perfect cell, with its atoms at rest, so a negative one is in the gap and a positive one in the band. A site that has no such form, as one that traps nothing, has no value. Two sites of a cell that give the same values, as where they lead to one form, count once. The methods share their sites, so they can agree on a difference that is only the sites' scatter, and the margin is only about one standard error of a difference. From each method's conduction edge, 29 levels lay on average 0.57 eV higher in r²SCAN than in the RPA with G₀W₀'s edge, and 0.40 higher in HSE06 (19 and 14% of G₀W₀'s gap). DD-PBE0's and HISS's differed from the RPA's by 2 and 5% of it (root mean squares), though their gaps are 17% wider. In a larger sample r²SCAN's offset from the RPA was about 60% greater in Ga₂O₃ than in In-rich films, and HSE06's 35% (from seven and eight levels), so both probably understate a fall in levels with Ga. Shallow forms may ionise in a larger cell, and are commonest in films with little Ga. We found no measured thermodynamic level or formation energy of this defect in an amorphous film, so those and their trends with composition are unchecked. r²SCAN and HSE06 make H a shallow donor in crystalline ZnO, In₂O₃ and β-Ga₂O₃, as H or muonium is observed to be, while DD-PBE0 and HISS put its (+1/−1) level 0.3 eV under β-Ga₂O₃'s conduction edge. In dense amorphous InGaZnO₄ each method makes the lowest H⁺ stabler than the lowest H⁻ up to the conduction edge, in all eight cells, and in HSE06 no neutral atom was stable at any of 58 sites, as measured carriers and muons imply. A hydroxyl beside two trapped electrons, which was searched after that check, is stabler than the cell's lowest H⁺ at the edge in one of them in DD-PBE0 and HISS, and in none in r²SCAN or HSE06. With no bar set, H⁻'s filled level there (at the 50 or so sites where it stood out from the valence band) was on average 27% shallower in HSE06 than a measured state that grows with H but may be OH's, and 3 to 6% deeper in HISS and DD-PBE0. Five of hydrogen's harmonic wavenumbers in crystalline ZnO and In₂O₃ were 5.3% from measured ones in r²SCAN (root mean square, with the stretches' anharmonicity taken out), which just misses our bar of 5%. HSE06's gap of amorphous InGaZnO₄ is 21% under measured ones, and DD-PBE0's and HISS's are 8 to 9% over."], "members": [{"member": "In:Ga:Zn = 2:0:1, cooled at 30 K/ps", "note": "Over 24 of 32 sites, with a standard error of about 0.05. It leaves out any site whose level is buried in the valence band in one of these methods, and so may be too shallow. At 1 of those 24 sites it rests on a form that is shallow in r²SCAN, with a filled level over the conduction edge or within 0.3 eV of it, and half or more of such forms ionised in a larger cell.", "HISS": -2.36, "HSE06, relaxed": -1.62}, {"member": "In:Ga:Zn = 2:1:1, cooled at 10 K/ps", "note": "Over 25 of 32 sites, with a standard error of about 0.05. It leaves out any site whose level is buried in the valence band in one of these methods, and so may be too shallow.", "HSE06": -1.87, "DD-PBE0": -2.7, "HISS": -2.67, "HSE06, relaxed": -1.91}, {"member": "In:Ga:Zn = 2:2:1, cooled at 10 K/ps", "note": "Over 25 of 32 sites, with a standard error of about 0.06. It leaves out any site whose level is buried in the valence band in one of these methods, and so may be too shallow.", "HSE06": -2.0, "DD-PBE0": -2.93, "HISS": -2.8, "HSE06, relaxed": -2.05}, {"member": "In:Ga:Zn = 2:3:1, cooled at 10 K/ps", "note": "Over 23 of 32 sites, with a standard error of about 0.05. It leaves out any site whose level is buried in the valence band in one of these methods, and so may be too shallow.", "r²SCAN": -1.28, "HSE06": -2.18, "DD-PBE0": -3.15, "HISS": -3.0, "HSE06, relaxed": -2.21}], "agreement": {"margin": 0.09, "all methods": {"on_each_member's_sign": {"agree": 4, "disagree": 0}, "on_each_pair's_order": {"agree": 6, "disagree": 0}}, "HSE06, relaxed against HISS": {"on_each_member's_sign": {"agree": 4, "disagree": 0}, "on_each_pair's_order": {"agree": 6, "disagree": 0}, "mean_difference": 0.76, "mean_absolute_difference_as_percent_of_the_mean_size": 28.1, "mean_absolute_difference_in_changes_between_members_as_percent_of_their_mean_size": 7.8}, "HSE06 against HISS": {"on_each_member's_sign": {"agree": 3, "disagree": 0}, "on_each_pair's_order": {"agree": 3, "disagree": 0}, "mean_difference": 0.807, "mean_absolute_difference_as_percent_of_the_mean_size": 28.6, "mean_absolute_difference_in_changes_between_members_as_percent_of_their_mean_size": 6.1}, "DD-PBE0 against HISS": {"on_each_member's_sign": {"agree": 3, "disagree": 0}, "on_each_pair's_order": {"agree": 3, "disagree": 0}, "mean_difference": -0.103, "mean_absolute_difference_as_percent_of_the_mean_size": 3.7, "mean_absolute_difference_in_changes_between_members_as_percent_of_their_mean_size": 36.4}}}, {"quantity": "the mean over sites of the trapped electrons' Kohn–Sham level, where it's the highest filled one, at charge −1, from the conduction edge, in eV", "methods_and_checks": ["Plane-wave PAW DFT, in periodic amorphous cells of about 72 metal atoms that a learned potential quenched and r²SCAN relaxed. r²SCAN found the structures, and the hybrids are single points there. DD-PBE0 has 1/ε∞ of exact exchange, and HISS is a double range-separated hybrid. \"HSE06, relaxed\" is no single point, but has each structure converged again in HSE06. At each charge DFT relaxed starting structures about the site, and for a full shell that stayed there a learned potential proposed more. The lowest form at the site was taken, which needn't be the lowest in the cell. Where hops were searched, it then settled, step by step, into any lower minimum that it reaches with its electrons kept, either over less than 0.2 eV or, if that minimum is no hop away, by a way no higher than its lowest hop. Values are for the settled form unless they say otherwise. H was searched throughout one sphere, of radius 3.5 Å about an O, so its forms lie at different places. At +1 it's a hydroxyl. At −1 it was searched as H⁻ on metal, and separately as a hydroxyl beside two electrons that metals trap within 4.2 Å of the H, and a level takes the lower of those in each method unless it says otherwise. That second search mostly began by drawing two metals together as the O between them made way. It had no learned potential, hops or settling, so how fast its form arises is unknown, and charge 0 wasn't started from it. A formation energy has the Fermi level at the conduction edge, counts O from ½O₂ and H from ½H₂ at rest, and has Kumagai and Oba's correction for a charge's images. A level (q/q′) is the Fermi level at which those charges tie. Levels are counted from the same method's conduction edge in the perfect cell, with its atoms at rest, so a negative one is in the gap and a positive one in the band. A site that has no such form, as one that traps nothing, has no value. Two sites of a cell that give the same values, as where they lead to one form, count once. The methods share their sites, so they can agree on a difference that is only the sites' scatter, and the margin is only about one standard error of a difference. From each method's conduction edge, 29 levels lay on average 0.57 eV higher in r²SCAN than in the RPA with G₀W₀'s edge, and 0.40 higher in HSE06 (19 and 14% of G₀W₀'s gap). DD-PBE0's and HISS's differed from the RPA's by 2 and 5% of it (root mean squares), though their gaps are 17% wider. In a larger sample r²SCAN's offset from the RPA was about 60% greater in Ga₂O₃ than in In-rich films, and HSE06's 35% (from seven and eight levels), so both probably understate a fall in levels with Ga. Shallow forms may ionise in a larger cell, and are commonest in films with little Ga. We found no measured thermodynamic level or formation energy of this defect in an amorphous film, so those and their trends with composition are unchecked. r²SCAN and HSE06 make H a shallow donor in crystalline ZnO, In₂O₃ and β-Ga₂O₃, as H or muonium is observed to be, while DD-PBE0 and HISS put its (+1/−1) level 0.3 eV under β-Ga₂O₃'s conduction edge. In dense amorphous InGaZnO₄ each method makes the lowest H⁺ stabler than the lowest H⁻ up to the conduction edge, in all eight cells, and in HSE06 no neutral atom was stable at any of 58 sites, as measured carriers and muons imply. A hydroxyl beside two trapped electrons, which was searched after that check, is stabler than the cell's lowest H⁺ at the edge in one of them in DD-PBE0 and HISS, and in none in r²SCAN or HSE06. With no bar set, H⁻'s filled level there (at the 50 or so sites where it stood out from the valence band) was on average 27% shallower in HSE06 than a measured state that grows with H but may be OH's, and 3 to 6% deeper in HISS and DD-PBE0. Five of hydrogen's harmonic wavenumbers in crystalline ZnO and In₂O₃ were 5.3% from measured ones in r²SCAN (root mean square, with the stretches' anharmonicity taken out), which just misses our bar of 5%. HSE06's gap of amorphous InGaZnO₄ is 21% under measured ones, and DD-PBE0's and HISS's are 8 to 9% over."], "members": [{"member": "In:Ga:Zn = 2:0:1, cooled at 30 K/ps", "note": "Over 27 of 32 sites, with a standard error of about 0.07. It leaves out any site whose level is buried in the valence band in one of these methods, and so may be too shallow. At 22 of those 27 sites it rests on a form that is shallow in r²SCAN, with a filled level over the conduction edge or within 0.3 eV of it, and half or more of such forms ionised in a larger cell.", "r²SCAN": -0.02, "HSE06": -0.48, "DD-PBE0": -1.09, "HISS": -0.9, "HSE06, relaxed": -0.66}, {"member": "In:Ga:Zn = 2:1:1, cooled at 10 K/ps", "note": "Over 27 of 32 sites, with a standard error of about 0.08. It leaves out any site whose level is buried in the valence band in one of these methods, and so may be too shallow. At 17 of those 27 sites it rests on a form that is shallow in r²SCAN, with a filled level over the conduction edge or within 0.3 eV of it, and half or more of such forms ionised in a larger cell.", "r²SCAN": -0.23, "HSE06": -0.76, "DD-PBE0": -1.53, "HISS": -1.24, "HSE06, relaxed": -0.91}, {"member": "In:Ga:Zn = 2:2:1, cooled at 10 K/ps", "note": "Over 30 of 32 sites, with a standard error of about 0.06. It leaves out any site whose level is buried in the valence band in one of these methods, and so may be too shallow. At 8 of those 30 sites it rests on a form that is shallow in r²SCAN, with a filled level over the conduction edge or within 0.3 eV of it, and half or more of such forms ionised in a larger cell.", "r²SCAN": -0.42, "HSE06": -1.01, "DD-PBE0": -1.86, "HISS": -1.52, "HSE06, relaxed": -1.12}, {"member": "In:Ga:Zn = 2:3:1, cooled at 10 K/ps", "note": "Over 30 of 32 sites, with a standard error of about 0.10. It leaves out any site whose level is buried in the valence band in one of these methods, and so may be too shallow. At 11 of those 30 sites it rests on a form that is shallow in r²SCAN, with a filled level over the conduction edge or within 0.3 eV of it, and half or more of such forms ionised in a larger cell.", "r²SCAN": -0.45, "HSE06": -1.04, "DD-PBE0": -1.92, "HISS": -1.55, "HSE06, relaxed": -1.16}], "agreement": {"margin": 0.14, "all methods": {"on_each_member's_sign": {"agree": 3, "disagree": 0, "too_close_to_tell": 1}, "on_each_pair's_order": {"agree": 5, "disagree": 0, "too_close_to_tell": 1}}, "HSE06 against r²SCAN": {"on_each_member's_sign": {"agree": 3, "disagree": 0, "too_close_to_tell": 1}, "on_each_pair's_order": {"agree": 5, "disagree": 0, "too_close_to_tell": 1}, "mean_difference": -0.542, "mean_absolute_difference_as_percent_of_the_mean_size": 193.7, "mean_absolute_difference_in_changes_between_members_as_percent_of_their_mean_size": 30.4}, "DD-PBE0 against r²SCAN": {"on_each_member's_sign": {"agree": 3, "disagree": 0, "too_close_to_tell": 1}, "on_each_pair's_order": {"agree": 5, "disagree": 0, "too_close_to_tell": 1}, "mean_difference": -1.32, "mean_absolute_difference_as_percent_of_the_mean_size": 471.4, "mean_absolute_difference_in_changes_between_members_as_percent_of_their_mean_size": 90.5}, "HISS against r²SCAN": {"on_each_member's_sign": {"agree": 3, "disagree": 0, "too_close_to_tell": 1}, "on_each_pair's_order": {"agree": 5, "disagree": 0, "too_close_to_tell": 1}, "mean_difference": -1.02, "mean_absolute_difference_as_percent_of_the_mean_size": 365.2, "mean_absolute_difference_in_changes_between_members_as_percent_of_their_mean_size": 50.7}, "HSE06, relaxed against r²SCAN": {"on_each_member's_sign": {"agree": 3, "disagree": 0, "too_close_to_tell": 1}, "on_each_pair's_order": {"agree": 5, "disagree": 0, "too_close_to_tell": 1}, "mean_difference": -0.683, "mean_absolute_difference_as_percent_of_the_mean_size": 243.8, "mean_absolute_difference_in_changes_between_members_as_percent_of_their_mean_size": 15.5}}}, {"quantity": "the mean over sites of the level (+1/−1) from the conduction edge with H⁻ alone at −1, in eV", "methods_and_checks": ["Plane-wave PAW DFT, in periodic amorphous cells of about 72 metal atoms that a learned potential quenched and r²SCAN relaxed. r²SCAN found the structures, and the hybrids are single points there. DD-PBE0 has 1/ε∞ of exact exchange, and HISS is a double range-separated hybrid. \"HSE06, relaxed\" is no single point, but has each structure converged again in HSE06. At each charge DFT relaxed starting structures about the site, and for a full shell that stayed there a learned potential proposed more. The lowest form at the site was taken, which needn't be the lowest in the cell. Where hops were searched, it then settled, step by step, into any lower minimum that it reaches with its electrons kept, either over less than 0.2 eV or, if that minimum is no hop away, by a way no higher than its lowest hop. Values are for the settled form unless they say otherwise. H was searched throughout one sphere, of radius 3.5 Å about an O, so its forms lie at different places. At +1 it's a hydroxyl. At −1 it was searched as H⁻ on metal, and separately as a hydroxyl beside two electrons that metals trap within 4.2 Å of the H, and a level takes the lower of those in each method unless it says otherwise. That second search mostly began by drawing two metals together as the O between them made way. It had no learned potential, hops or settling, so how fast its form arises is unknown, and charge 0 wasn't started from it. A formation energy has the Fermi level at the conduction edge, counts O from ½O₂ and H from ½H₂ at rest, and has Kumagai and Oba's correction for a charge's images. A level (q/q′) is the Fermi level at which those charges tie. Levels are counted from the same method's conduction edge in the perfect cell, with its atoms at rest, so a negative one is in the gap and a positive one in the band. A site that has no such form, as one that traps nothing, has no value. Two sites of a cell that give the same values, as where they lead to one form, count once. The methods share their sites, so they can agree on a difference that is only the sites' scatter, and the margin is only about one standard error of a difference. From each method's conduction edge, 29 levels lay on average 0.57 eV higher in r²SCAN than in the RPA with G₀W₀'s edge, and 0.40 higher in HSE06 (19 and 14% of G₀W₀'s gap). DD-PBE0's and HISS's differed from the RPA's by 2 and 5% of it (root mean squares), though their gaps are 17% wider. In a larger sample r²SCAN's offset from the RPA was about 60% greater in Ga₂O₃ than in In-rich films, and HSE06's 35% (from seven and eight levels), so both probably understate a fall in levels with Ga. Shallow forms may ionise in a larger cell, and are commonest in films with little Ga. We found no measured thermodynamic level or formation energy of this defect in an amorphous film, so those and their trends with composition are unchecked. r²SCAN and HSE06 make H a shallow donor in crystalline ZnO, In₂O₃ and β-Ga₂O₃, as H or muonium is observed to be, while DD-PBE0 and HISS put its (+1/−1) level 0.3 eV under β-Ga₂O₃'s conduction edge. In dense amorphous InGaZnO₄ each method makes the lowest H⁺ stabler than the lowest H⁻ up to the conduction edge, in all eight cells, and in HSE06 no neutral atom was stable at any of 58 sites, as measured carriers and muons imply. A hydroxyl beside two trapped electrons, which was searched after that check, is stabler than the cell's lowest H⁺ at the edge in one of them in DD-PBE0 and HISS, and in none in r²SCAN or HSE06. With no bar set, H⁻'s filled level there (at the 50 or so sites where it stood out from the valence band) was on average 27% shallower in HSE06 than a measured state that grows with H but may be OH's, and 3 to 6% deeper in HISS and DD-PBE0. Five of hydrogen's harmonic wavenumbers in crystalline ZnO and In₂O₃ were 5.3% from measured ones in r²SCAN (root mean square, with the stretches' anharmonicity taken out), which just misses our bar of 5%. HSE06's gap of amorphous InGaZnO₄ is 21% under measured ones, and DD-PBE0's and HISS's are 8 to 9% over."], "members": [{"member": "In:Ga:Zn = 2:0:1, cooled at 30 K/ps", "note": "Over 28 of 32 sites, with a standard error of about 0.04. At 1 of those 28 sites it rests on a form that is shallow in r²SCAN, with a filled level over the conduction edge or within 0.3 eV of it, and half or more of such forms ionised in a larger cell.", "r²SCAN": 1.46, "HSE06": 1.35, "DD-PBE0": 1.06, "HISS": 1.0, "HSE06, relaxed": 1.3}, {"member": "In:Ga:Zn = 2:1:1, cooled at 10 K/ps", "note": "Over 30 of 32 sites, with a standard error of about 0.03.", "r²SCAN": 1.18, "HSE06": 1.04, "DD-PBE0": 0.67, "HISS": 0.69, "HSE06, relaxed": 0.99}, {"member": "In:Ga:Zn = 2:2:1, cooled at 10 K/ps", "note": "Over 31 of 32 sites, with a standard error of about 0.04.", "r²SCAN": 1.12, "HSE06": 0.96, "DD-PBE0": 0.55, "HISS": 0.61, "HSE06, relaxed": 0.92}, {"member": "In:Ga:Zn = 2:3:1, cooled at 10 K/ps", "note": "Over 30 of 32 sites, with a standard error of about 0.05.", "r²SCAN": 1.02, "HSE06": 0.86, "DD-PBE0": 0.43, "HISS": 0.49, "HSE06, relaxed": 0.81}], "agreement": {"margin": 0.06, "all methods": {"on_each_member's_sign": {"agree": 4, "disagree": 0}, "on_each_pair's_order": {"agree": 5, "disagree": 0, "too_close_to_tell": 1}}, "HSE06 against r²SCAN": {"on_each_member's_sign": {"agree": 4, "disagree": 0}, "on_each_pair's_order": {"agree": 5, "disagree": 0, "too_close_to_tell": 1}, "mean_difference": -0.142, "mean_absolute_difference_as_percent_of_the_mean_size": 11.9, "mean_absolute_difference_in_changes_between_members_as_percent_of_their_mean_size": 12.3}, "DD-PBE0 against r²SCAN": {"on_each_member's_sign": {"agree": 4, "disagree": 0}, "on_each_pair's_order": {"agree": 5, "disagree": 0, "too_close_to_tell": 1}, "mean_difference": -0.517, "mean_absolute_difference_as_percent_of_the_mean_size": 43.3, "mean_absolute_difference_in_changes_between_members_as_percent_of_their_mean_size": 45.7}, "HISS against r²SCAN": {"on_each_member's_sign": {"agree": 4, "disagree": 0}, "on_each_pair's_order": {"agree": 5, "disagree": 0, "too_close_to_tell": 1}, "mean_difference": -0.498, "mean_absolute_difference_as_percent_of_the_mean_size": 41.6, "mean_absolute_difference_in_changes_between_members_as_percent_of_their_mean_size": 16.7}, "HSE06, relaxed against r²SCAN": {"on_each_member's_sign": {"agree": 4, "disagree": 0}, "on_each_pair's_order": {"agree": 5, "disagree": 0, "too_close_to_tell": 1}, "mean_difference": -0.19, "mean_absolute_difference_as_percent_of_the_mean_size": 15.9, "mean_absolute_difference_in_changes_between_members_as_percent_of_their_mean_size": 11.6}}}, {"quantity": "the mean over sites of the formation energy at charge −1 with H⁻ alone, in eV", "methods_and_checks": ["Plane-wave PAW DFT, in periodic amorphous cells of about 72 metal atoms that a learned potential quenched and r²SCAN relaxed. r²SCAN found the structures, and the hybrids are single points there. DD-PBE0 has 1/ε∞ of exact exchange, and HISS is a double range-separated hybrid. \"HSE06, relaxed\" is no single point, but has each structure converged again in HSE06. At each charge DFT relaxed starting structures about the site, and for a full shell that stayed there a learned potential proposed more. The lowest form at the site was taken, which needn't be the lowest in the cell. Where hops were searched, it then settled, step by step, into any lower minimum that it reaches with its electrons kept, either over less than 0.2 eV or, if that minimum is no hop away, by a way no higher than its lowest hop. Values are for the settled form unless they say otherwise. H was searched throughout one sphere, of radius 3.5 Å about an O, so its forms lie at different places. At +1 it's a hydroxyl. At −1 it was searched as H⁻ on metal, and separately as a hydroxyl beside two electrons that metals trap within 4.2 Å of the H, and a level takes the lower of those in each method unless it says otherwise. That second search mostly began by drawing two metals together as the O between them made way. It had no learned potential, hops or settling, so how fast its form arises is unknown, and charge 0 wasn't started from it. A formation energy has the Fermi level at the conduction edge, counts O from ½O₂ and H from ½H₂ at rest, and has Kumagai and Oba's correction for a charge's images. A level (q/q′) is the Fermi level at which those charges tie. Levels are counted from the same method's conduction edge in the perfect cell, with its atoms at rest, so a negative one is in the gap and a positive one in the band. A site that has no such form, as one that traps nothing, has no value. Two sites of a cell that give the same values, as where they lead to one form, count once. The methods share their sites, so they can agree on a difference that is only the sites' scatter, and the margin is only about one standard error of a difference. From each method's conduction edge, 29 levels lay on average 0.57 eV higher in r²SCAN than in the RPA with G₀W₀'s edge, and 0.40 higher in HSE06 (19 and 14% of G₀W₀'s gap). DD-PBE0's and HISS's differed from the RPA's by 2 and 5% of it (root mean squares), though their gaps are 17% wider. In a larger sample r²SCAN's offset from the RPA was about 60% greater in Ga₂O₃ than in In-rich films, and HSE06's 35% (from seven and eight levels), so both probably understate a fall in levels with Ga. Shallow forms may ionise in a larger cell, and are commonest in films with little Ga. We found no measured thermodynamic level or formation energy of this defect in an amorphous film, so those and their trends with composition are unchecked. r²SCAN and HSE06 make H a shallow donor in crystalline ZnO, In₂O₃ and β-Ga₂O₃, as H or muonium is observed to be, while DD-PBE0 and HISS put its (+1/−1) level 0.3 eV under β-Ga₂O₃'s conduction edge. In dense amorphous InGaZnO₄ each method makes the lowest H⁺ stabler than the lowest H⁻ up to the conduction edge, in all eight cells, and in HSE06 no neutral atom was stable at any of 58 sites, as measured carriers and muons imply. A hydroxyl beside two trapped electrons, which was searched after that check, is stabler than the cell's lowest H⁺ at the edge in one of them in DD-PBE0 and HISS, and in none in r²SCAN or HSE06. With no bar set, H⁻'s filled level there (at the 50 or so sites where it stood out from the valence band) was on average 27% shallower in HSE06 than a measured state that grows with H but may be OH's, and 3 to 6% deeper in HISS and DD-PBE0. Five of hydrogen's harmonic wavenumbers in crystalline ZnO and In₂O₃ were 5.3% from measured ones in r²SCAN (root mean square, with the stretches' anharmonicity taken out), which just misses our bar of 5%. HSE06's gap of amorphous InGaZnO₄ is 21% under measured ones, and DD-PBE0's and HISS's are 8 to 9% over."], "members": [{"member": "In:Ga:Zn = 2:0:1, cooled at 30 K/ps", "note": "Over 30 of 32 sites, with a standard error of about 0.07. At 1 of those 30 sites it rests on a form that is shallow in r²SCAN, with a filled level over the conduction edge or within 0.3 eV of it, and half or more of such forms ionised in a larger cell.", "r²SCAN": 1.49, "HSE06": 1.39, "DD-PBE0": 1.1, "HISS": 1.0, "HSE06, relaxed": 1.35}, {"member": "In:Ga:Zn = 2:1:1, cooled at 10 K/ps", "note": "Over 31 of 32 sites, with a standard error of about 0.04.", "r²SCAN": 1.38, "HSE06": 1.26, "DD-PBE0": 0.89, "HISS": 0.91, "HSE06, relaxed": 1.22}, {"member": "In:Ga:Zn = 2:2:1, cooled at 10 K/ps", "note": "Over 31 of 32 sites, with a standard error of about 0.07.", "r²SCAN": 1.31, "HSE06": 1.18, "DD-PBE0": 0.76, "HISS": 0.83, "HSE06, relaxed": 1.14}, {"member": "In:Ga:Zn = 2:3:1, cooled at 10 K/ps", "note": "Over 30 of 32 sites, with a standard error of about 0.06.", "r²SCAN": 1.16, "HSE06": 1.01, "DD-PBE0": 0.57, "HISS": 0.61, "HSE06, relaxed": 0.98}], "agreement": {"margin": 0.1, "all methods": {"on_each_member's_sign": {"agree": 4, "disagree": 0}, "on_each_pair's_order": {"agree": 4, "disagree": 0, "too_close_to_tell": 2}}, "HSE06 against r²SCAN": {"on_each_member's_sign": {"agree": 4, "disagree": 0}, "on_each_pair's_order": {"agree": 5, "disagree": 0, "too_close_to_tell": 1}, "mean_difference": -0.125, "mean_absolute_difference_as_percent_of_the_mean_size": 9.4, "mean_absolute_difference_in_changes_between_members_as_percent_of_their_mean_size": 15.1}, "DD-PBE0 against r²SCAN": {"on_each_member's_sign": {"agree": 4, "disagree": 0}, "on_each_pair's_order": {"agree": 5, "disagree": 0, "too_close_to_tell": 1}, "mean_difference": -0.505, "mean_absolute_difference_as_percent_of_the_mean_size": 37.8, "mean_absolute_difference_in_changes_between_members_as_percent_of_their_mean_size": 62.3}, "HISS against r²SCAN": {"on_each_member's_sign": {"agree": 4, "disagree": 0}, "on_each_pair's_order": {"agree": 4, "disagree": 0, "too_close_to_tell": 2}, "mean_difference": -0.497, "mean_absolute_difference_as_percent_of_the_mean_size": 37.3, "mean_absolute_difference_in_changes_between_members_as_percent_of_their_mean_size": 23.6}, "HSE06, relaxed against r²SCAN": {"on_each_member's_sign": {"agree": 4, "disagree": 0}, "on_each_pair's_order": {"agree": 5, "disagree": 0, "too_close_to_tell": 1}, "mean_difference": -0.162, "mean_absolute_difference_as_percent_of_the_mean_size": 12.2, "mean_absolute_difference_in_changes_between_members_as_percent_of_their_mean_size": 12.3}}}, {"quantity": "the mean over sites of the energy at charge −1 of the hydroxyl beside trapped electrons, over H⁻'s, in eV", "methods_and_checks": ["Plane-wave PAW DFT, in periodic amorphous cells of about 72 metal atoms that a learned potential quenched and r²SCAN relaxed. r²SCAN found the structures, and the hybrids are single points there. DD-PBE0 has 1/ε∞ of exact exchange, and HISS is a double range-separated hybrid. \"HSE06, relaxed\" is no single point, but has each structure converged again in HSE06. At each charge DFT relaxed starting structures about the site, and for a full shell that stayed there a learned potential proposed more. The lowest form at the site was taken, which needn't be the lowest in the cell. Where hops were searched, it then settled, step by step, into any lower minimum that it reaches with its electrons kept, either over less than 0.2 eV or, if that minimum is no hop away, by a way no higher than its lowest hop. Values are for the settled form unless they say otherwise. H was searched throughout one sphere, of radius 3.5 Å about an O, so its forms lie at different places. At +1 it's a hydroxyl. At −1 it was searched as H⁻ on metal, and separately as a hydroxyl beside two electrons that metals trap within 4.2 Å of the H, and a level takes the lower of those in each method unless it says otherwise. That second search mostly began by drawing two metals together as the O between them made way. It had no learned potential, hops or settling, so how fast its form arises is unknown, and charge 0 wasn't started from it. A formation energy has the Fermi level at the conduction edge, counts O from ½O₂ and H from ½H₂ at rest, and has Kumagai and Oba's correction for a charge's images. A level (q/q′) is the Fermi level at which those charges tie. Levels are counted from the same method's conduction edge in the perfect cell, with its atoms at rest, so a negative one is in the gap and a positive one in the band. A site that has no such form, as one that traps nothing, has no value. Two sites of a cell that give the same values, as where they lead to one form, count once. The methods share their sites, so they can agree on a difference that is only the sites' scatter, and the margin is only about one standard error of a difference. From each method's conduction edge, 29 levels lay on average 0.57 eV higher in r²SCAN than in the RPA with G₀W₀'s edge, and 0.40 higher in HSE06 (19 and 14% of G₀W₀'s gap). DD-PBE0's and HISS's differed from the RPA's by 2 and 5% of it (root mean squares), though their gaps are 17% wider. In a larger sample r²SCAN's offset from the RPA was about 60% greater in Ga₂O₃ than in In-rich films, and HSE06's 35% (from seven and eight levels), so both probably understate a fall in levels with Ga. Shallow forms may ionise in a larger cell, and are commonest in films with little Ga. We found no measured thermodynamic level or formation energy of this defect in an amorphous film, so those and their trends with composition are unchecked. r²SCAN and HSE06 make H a shallow donor in crystalline ZnO, In₂O₃ and β-Ga₂O₃, as H or muonium is observed to be, while DD-PBE0 and HISS put its (+1/−1) level 0.3 eV under β-Ga₂O₃'s conduction edge. In dense amorphous InGaZnO₄ each method makes the lowest H⁺ stabler than the lowest H⁻ up to the conduction edge, in all eight cells, and in HSE06 no neutral atom was stable at any of 58 sites, as measured carriers and muons imply. A hydroxyl beside two trapped electrons, which was searched after that check, is stabler than the cell's lowest H⁺ at the edge in one of them in DD-PBE0 and HISS, and in none in r²SCAN or HSE06. With no bar set, H⁻'s filled level there (at the 50 or so sites where it stood out from the valence band) was on average 27% shallower in HSE06 than a measured state that grows with H but may be OH's, and 3 to 6% deeper in HISS and DD-PBE0. Five of hydrogen's harmonic wavenumbers in crystalline ZnO and In₂O₃ were 5.3% from measured ones in r²SCAN (root mean square, with the stretches' anharmonicity taken out), which just misses our bar of 5%. HSE06's gap of amorphous InGaZnO₄ is 21% under measured ones, and DD-PBE0's and HISS's are 8 to 9% over."], "members": [{"member": "In:Ga:Zn = 2:0:1, cooled at 30 K/ps", "note": "Over 27 of 32 sites, with a standard error of about 0.11. At 21 of those 27 sites it rests on a form that is shallow in r²SCAN, with a filled level over the conduction edge or within 0.3 eV of it, and half or more of such forms ionised in a larger cell.", "r²SCAN": -0.56, "HSE06": -0.61, "DD-PBE0": -0.6, "HISS": -0.43, "HSE06, relaxed": -0.63}, {"member": "In:Ga:Zn = 2:1:1, cooled at 10 K/ps", "note": "Over 26 of 32 sites, with a standard error of about 0.08. At 16 of those 26 sites it rests on a form that is shallow in r²SCAN, with a filled level over the conduction edge or within 0.3 eV of it, and half or more of such forms ionised in a larger cell.", "r²SCAN": -0.49, "HSE06": -0.53, "DD-PBE0": -0.51, "HISS": -0.36, "HSE06, relaxed": -0.54}, {"member": "In:Ga:Zn = 2:2:1, cooled at 10 K/ps", "note": "Over 29 of 32 sites, with a standard error of about 0.07. At 8 of those 29 sites it rests on a form that is shallow in r²SCAN, with a filled level over the conduction edge or within 0.3 eV of it, and half or more of such forms ionised in a larger cell.", "r²SCAN": -0.58, "HSE06": -0.64, "DD-PBE0": -0.61, "HISS": -0.5, "HSE06, relaxed": -0.64}, {"member": "In:Ga:Zn = 2:3:1, cooled at 10 K/ps", "note": "Over 29 of 32 sites, with a standard error of about 0.07. At 10 of those 29 sites it rests on a form that is shallow in r²SCAN, with a filled level over the conduction edge or within 0.3 eV of it, and half or more of such forms ionised in a larger cell.", "r²SCAN": -0.33, "HSE06": -0.4, "DD-PBE0": -0.37, "HISS": -0.28, "HSE06, relaxed": -0.4}], "agreement": {"margin": 0.16, "all methods": {"on_each_member's_sign": {"agree": 4, "disagree": 0}, "on_each_pair's_order": {"agree": 1, "disagree": 0, "too_close_to_tell": 5}}, "HSE06 against r²SCAN": {"on_each_member's_sign": {"agree": 4, "disagree": 0}, "on_each_pair's_order": {"agree": 2, "disagree": 0, "too_close_to_tell": 4}, "mean_difference": -0.055, "mean_absolute_difference_as_percent_of_the_mean_size": 11.2, "mean_absolute_difference_in_changes_between_members_as_percent_of_their_mean_size": null}, "DD-PBE0 against r²SCAN": {"on_each_member's_sign": {"agree": 4, "disagree": 0}, "on_each_pair's_order": {"agree": 2, "disagree": 0, "too_close_to_tell": 4}, "mean_difference": -0.0325, "mean_absolute_difference_as_percent_of_the_mean_size": 6.6, "mean_absolute_difference_in_changes_between_members_as_percent_of_their_mean_size": null}, "HISS against r²SCAN": {"on_each_member's_sign": {"agree": 4, "disagree": 0}, "on_each_pair's_order": {"agree": 1, "disagree": 0, "too_close_to_tell": 5}, "mean_difference": 0.0975, "mean_absolute_difference_as_percent_of_the_mean_size": 19.9, "mean_absolute_difference_in_changes_between_members_as_percent_of_their_mean_size": null}, "HSE06, relaxed against r²SCAN": {"on_each_member's_sign": {"agree": 4, "disagree": 0}, "on_each_pair's_order": {"agree": 2, "disagree": 0, "too_close_to_tell": 4}, "mean_difference": -0.0625, "mean_absolute_difference_as_percent_of_the_mean_size": 12.8, "mean_absolute_difference_in_changes_between_members_as_percent_of_their_mean_size": null}}}, {"quantity": "the mean over sites of the barrier of the lowest hop found at charge +1 (the proton moves to another O), in eV", "methods_and_checks": ["Plane-wave PAW DFT, in periodic amorphous cells of about 72 metal atoms that a learned potential quenched and r²SCAN relaxed. r²SCAN found the structures, and the hybrids are single points there. DD-PBE0 has 1/ε∞ of exact exchange, and HISS is a double range-separated hybrid. \"HSE06, relaxed\" is no single point, but has each structure converged again in HSE06. At each charge DFT relaxed starting structures about the site, and for a full shell that stayed there a learned potential proposed more. The lowest form at the site was taken, which needn't be the lowest in the cell. Where hops were searched, it then settled, step by step, into any lower minimum that it reaches with its electrons kept, either over less than 0.2 eV or, if that minimum is no hop away, by a way no higher than its lowest hop. Values are for the settled form unless they say otherwise. H was searched throughout one sphere, of radius 3.5 Å about an O, so its forms lie at different places. At +1 it's a hydroxyl. At −1 it was searched as H⁻ on metal, and separately as a hydroxyl beside two electrons that metals trap within 4.2 Å of the H, and a level takes the lower of those in each method unless it says otherwise. That second search mostly began by drawing two metals together as the O between them made way. It had no learned potential, hops or settling, so how fast its form arises is unknown, and charge 0 wasn't started from it. A hop moves an O or H by over 1.5 Å to another site, or changes what an H is bonded to. It keeps any trapped electrons at every minimum and saddle on its way, and in r²SCAN has a barrier back of at least 0.15 eV. Its barrier is r²SCAN's highest saddle over the start, with no zero-point energy or correction for images. Where it has several, those within 0.1 eV of that one were tested too, and some lower ones, as where its prefactor is large. Its rate adds the waiting time over any of them that lengthens the wait by a quarter or more in some method. An untested one may still be the slowest. A rate is along that one way, and counts no time in any minimum but the start. A hop's end may fall further. A single hop may be undone, so these aren't the activation energies of diffusion. A hop is a site's lowest of its sort in r²SCAN, even where the defect would sooner ionise. A site has no value where none of that sort was converged, and may have none where its search suggests a lower one, so those that have one needn't be typical. Nor has it one in a method in which the hop is shallow, with a filled level at its start or a counted saddle over the conduction edge or within 0.3 eV of it. Two sites of a cell that give the same values, as where they lead to one form, count once. The methods share their sites, so they can agree on a difference that is only the sites' scatter, and the margin is only about one standard error of a difference. Against the RPA at the same structures, 36 barriers of defects with H were on average 12% lower in r²SCAN, and 7 to 8% in HSE06 and DD-PBE0, while HISS's scattered by 12%. For 24 of bare vacancies, the root mean square difference was 5% in HSE06 and DD-PBE0, 10% in r²SCAN and 14% in HISS. Converged again in cells eight times as large, in r²SCAN at the lower cutoff, 61 barriers moved by 0.10 eV (root mean square; 12% of their mean), and most where the defect rearranges the film widely. Nine more had saddles whose filled level lay over r²SCAN's conduction edge or within 0.3 eV of it, and at least four of those ionised. Even with their electrons kept at the defect, the nine fell by 25% on average (17% in HSE06 at those structures), and two by over 75%. We found no measurement of single hops in a film, or of H⁻'s, so only H⁺'s long-range diffusion was tested. For H⁺ in crystalline In₂O₃, HSE06's diffusivity at 450 °C was 6 times the measured one, within our bar of 30 times, but its activation energy was 44% (0.21 eV) too high, which misses our bar of 25%. In amorphous InGaZnO₄, HSE06's diffusivity (a geometric mean of eight cells) was off from four measured ones by a factor of 12 (from the logarithms' root mean square), within the bar of 30, being about 12 times too low at 100 °C and 19 times too high at 400. Its activation energy was 54% (0.44 eV) over the slope through those four, which misses the bar of 25%, and the other methods' were 46 to 68% over. The search was widened after the first comparison, in which HSE06 had a factor of 14 and 61%. The four are from one study, by way of a later paper's figure, of films rich in H whose ratio we took to be 1:1:1, and don't lie on one line: deuterium's slope up to 200 °C is 0.89 eV, and H's from 300 °C is 1.29. In crystalline ZnO, where we set no bar as measured slopes disagree, HSE06's diffusivity at 300 °C was about 85 times two measured ones, which traps may lower. Models of films' anneals and transistors' drift that were built on like calculations have missed their tests against measurements."], "members": [{"member": "In:Ga:Zn = 2:0:1, cooled at 30 K/ps", "note": "Over 22 of 32 sites, with a standard error of about 0.07.", "r²SCAN": 0.71, "HSE06": 0.73, "DD-PBE0": 0.73, "HISS": 0.81, "HSE06, relaxed": 0.73}, {"member": "In:Ga:Zn = 2:1:1, cooled at 10 K/ps", "note": "Over 29 of 32 sites, with a standard error of about 0.05.", "r²SCAN": 0.69, "HSE06": 0.71, "DD-PBE0": 0.72, "HISS": 0.77, "HSE06, relaxed": 0.71}, {"member": "In:Ga:Zn = 2:2:1, cooled at 10 K/ps", "note": "Over 30 of 32 sites, with a standard error of about 0.04.", "r²SCAN": 0.66, "HSE06": 0.67, "DD-PBE0": 0.68, "HISS": 0.73, "HSE06, relaxed": 0.66}, {"member": "In:Ga:Zn = 2:3:1, cooled at 10 K/ps", "note": "Over 30 of 32 sites, with a standard error of about 0.05.", "r²SCAN": 0.64, "HSE06": 0.66, "DD-PBE0": 0.67, "HISS": 0.71, "HSE06, relaxed": 0.66}], "agreement": {"margin": 0.09, "all methods": {"on_each_member's_sign": {"agree": 4, "disagree": 0}, "on_each_pair's_order": {"agree": 0, "disagree": 0, "too_close_to_tell": 6}}, "HSE06 against r²SCAN": {"on_each_member's_sign": {"agree": 4, "disagree": 0}, "on_each_pair's_order": {"agree": 0, "disagree": 0, "too_close_to_tell": 6}, "mean_difference": 0.0175, "mean_absolute_difference_as_percent_of_the_mean_size": 2.6, "mean_absolute_difference_in_changes_between_members_as_percent_of_their_mean_size": null}, "DD-PBE0 against r²SCAN": {"on_each_member's_sign": {"agree": 4, "disagree": 0}, "on_each_pair's_order": {"agree": 0, "disagree": 0, "too_close_to_tell": 6}, "mean_difference": 0.025, "mean_absolute_difference_as_percent_of_the_mean_size": 3.7, "mean_absolute_difference_in_changes_between_members_as_percent_of_their_mean_size": null}, "HISS against r²SCAN": {"on_each_member's_sign": {"agree": 4, "disagree": 0}, "on_each_pair's_order": {"agree": 0, "disagree": 0, "too_close_to_tell": 6}, "mean_difference": 0.08, "mean_absolute_difference_as_percent_of_the_mean_size": 11.9, "mean_absolute_difference_in_changes_between_members_as_percent_of_their_mean_size": null}, "HSE06, relaxed against r²SCAN": {"on_each_member's_sign": {"agree": 4, "disagree": 0}, "on_each_pair's_order": {"agree": 0, "disagree": 0, "too_close_to_tell": 6}, "mean_difference": 0.015, "mean_absolute_difference_as_percent_of_the_mean_size": 2.2, "mean_absolute_difference_in_changes_between_members_as_percent_of_their_mean_size": null}}}, {"quantity": "the mean over sites of log10 of the rate per second of the lowest hop found at charge +1 (the proton moves to another O), at 400 °C", "methods_and_checks": ["Plane-wave PAW DFT, in periodic amorphous cells of about 72 metal atoms that a learned potential quenched and r²SCAN relaxed. r²SCAN found the structures, and the hybrids are single points there. DD-PBE0 has 1/ε∞ of exact exchange, and HISS is a double range-separated hybrid. \"HSE06, relaxed\" is no single point, but has each structure converged again in HSE06. At each charge DFT relaxed starting structures about the site, and for a full shell that stayed there a learned potential proposed more. The lowest form at the site was taken, which needn't be the lowest in the cell. Where hops were searched, it then settled, step by step, into any lower minimum that it reaches with its electrons kept, either over less than 0.2 eV or, if that minimum is no hop away, by a way no higher than its lowest hop. Values are for the settled form unless they say otherwise. H was searched throughout one sphere, of radius 3.5 Å about an O, so its forms lie at different places. At +1 it's a hydroxyl. At −1 it was searched as H⁻ on metal, and separately as a hydroxyl beside two electrons that metals trap within 4.2 Å of the H, and a level takes the lower of those in each method unless it says otherwise. That second search mostly began by drawing two metals together as the O between them made way. It had no learned potential, hops or settling, so how fast its form arises is unknown, and charge 0 wasn't started from it. A hop moves an O or H by over 1.5 Å to another site, or changes what an H is bonded to. It keeps any trapped electrons at every minimum and saddle on its way, and in r²SCAN has a barrier back of at least 0.15 eV. Its barrier is r²SCAN's highest saddle over the start, with no zero-point energy or correction for images. Where it has several, those within 0.1 eV of that one were tested too, and some lower ones, as where its prefactor is large. Its rate adds the waiting time over any of them that lengthens the wait by a quarter or more in some method. An untested one may still be the slowest. A rate is along that one way, and counts no time in any minimum but the start. A hop's end may fall further. A single hop may be undone, so these aren't the activation energies of diffusion. A hop is a site's lowest of its sort in r²SCAN, even where the defect would sooner ionise. A site has no value where none of that sort was converged, and may have none where its search suggests a lower one, so those that have one needn't be typical. Nor has it one in a method in which the hop is shallow, with a filled level at its start or a counted saddle over the conduction edge or within 0.3 eV of it. Rates are from harmonic transition-state theory with quantum modes and no thermal expansion, times Skodje and Truhlar's tunnelling factor for a parabolic barrier. A prefactor is one saddle's rate divided by exp(−barrier/kT), so it includes the zero-point energy, which the barrier leaves out. Every method's rate has r²SCAN's prefactor, in which any other mode within 15 cm⁻¹ of zero counts as 15. Two sites of a cell that give the same values, as where they lead to one form, count once. The methods share their sites, so they can agree on a difference that is only the sites' scatter, and the margin is only about one standard error of a difference. Against the RPA at the same structures, 36 barriers of defects with H were on average 12% lower in r²SCAN, and 7 to 8% in HSE06 and DD-PBE0, while HISS's scattered by 12%. For 24 of bare vacancies, the root mean square difference was 5% in HSE06 and DD-PBE0, 10% in r²SCAN and 14% in HISS. Converged again in cells eight times as large, in r²SCAN at the lower cutoff, 61 barriers moved by 0.10 eV (root mean square; 12% of their mean), and most where the defect rearranges the film widely. Nine more had saddles whose filled level lay over r²SCAN's conduction edge or within 0.3 eV of it, and at least four of those ionised. Even with their electrons kept at the defect, the nine fell by 25% on average (17% in HSE06 at those structures), and two by over 75%. We found no measurement of single hops in a film, or of H⁻'s, so only H⁺'s long-range diffusion was tested. For H⁺ in crystalline In₂O₃, HSE06's diffusivity at 450 °C was 6 times the measured one, within our bar of 30 times, but its activation energy was 44% (0.21 eV) too high, which misses our bar of 25%. In amorphous InGaZnO₄, HSE06's diffusivity (a geometric mean of eight cells) was off from four measured ones by a factor of 12 (from the logarithms' root mean square), within the bar of 30, being about 12 times too low at 100 °C and 19 times too high at 400. Its activation energy was 54% (0.44 eV) over the slope through those four, which misses the bar of 25%, and the other methods' were 46 to 68% over. The search was widened after the first comparison, in which HSE06 had a factor of 14 and 61%. The four are from one study, by way of a later paper's figure, of films rich in H whose ratio we took to be 1:1:1, and don't lie on one line: deuterium's slope up to 200 °C is 0.89 eV, and H's from 300 °C is 1.29. In crystalline ZnO, where we set no bar as measured slopes disagree, HSE06's diffusivity at 300 °C was about 85 times two measured ones, which traps may lower. Models of films' anneals and transistors' drift that were built on like calculations have missed their tests against measurements."], "members": [{"member": "In:Ga:Zn = 2:0:1, cooled at 30 K/ps", "note": "Over 22 of 32 sites, with a standard error of about 0.49. At 1 of the 32 sites the hop is too fast for the theory in some method, and the mean takes its formula's rate all the same, up to kT/h.", "r²SCAN": 8.6, "HSE06": 8.4, "DD-PBE0": 8.4, "HISS": 7.8, "HSE06, relaxed": 8.5}, {"member": "In:Ga:Zn = 2:1:1, cooled at 10 K/ps", "note": "Over 29 of 32 sites, with a standard error of about 0.42.", "r²SCAN": 8.3, "HSE06": 8.2, "DD-PBE0": 8.1, "HISS": 7.7, "HSE06, relaxed": 8.2}, {"member": "In:Ga:Zn = 2:2:1, cooled at 10 K/ps", "note": "Over 30 of 32 sites, with a standard error of about 0.32. At 1 of the 32 sites the hop is too fast for the theory in some method, and the mean takes its formula's rate all the same, up to kT/h.", "r²SCAN": 8.7, "HSE06": 8.6, "DD-PBE0": 8.5, "HISS": 8.2, "HSE06, relaxed": 8.6}, {"member": "In:Ga:Zn = 2:3:1, cooled at 10 K/ps", "note": "Over 30 of 32 sites, with a standard error of about 0.37.", "r²SCAN": 8.8, "HSE06": 8.7, "DD-PBE0": 8.6, "HISS": 8.2, "HSE06, relaxed": 8.6}], "agreement": {"margin": 0.69, "all methods": {"on_each_member's_sign": {"agree": 4, "disagree": 0}, "on_each_pair's_order": {"agree": 0, "disagree": 0, "too_close_to_tell": 6}}, "HSE06 against r²SCAN": {"on_each_member's_sign": {"agree": 4, "disagree": 0}, "on_each_pair's_order": {"agree": 0, "disagree": 0, "too_close_to_tell": 6}, "mean_difference": -0.125, "mean_absolute_difference_as_percent_of_the_mean_size": 1.5, "mean_absolute_difference_in_changes_between_members_as_percent_of_their_mean_size": null}, "DD-PBE0 against r²SCAN": {"on_each_member's_sign": {"agree": 4, "disagree": 0}, "on_each_pair's_order": {"agree": 0, "disagree": 0, "too_close_to_tell": 6}, "mean_difference": -0.2, "mean_absolute_difference_as_percent_of_the_mean_size": 2.3, "mean_absolute_difference_in_changes_between_members_as_percent_of_their_mean_size": null}, "HISS against r²SCAN": {"on_each_member's_sign": {"agree": 4, "disagree": 0}, "on_each_pair's_order": {"agree": 0, "disagree": 0, "too_close_to_tell": 6}, "mean_difference": -0.625, "mean_absolute_difference_as_percent_of_the_mean_size": 7.3, "mean_absolute_difference_in_changes_between_members_as_percent_of_their_mean_size": null}, "HSE06, relaxed against r²SCAN": {"on_each_member's_sign": {"agree": 4, "disagree": 0}, "on_each_pair's_order": {"agree": 0, "disagree": 0, "too_close_to_tell": 6}, "mean_difference": -0.125, "mean_absolute_difference_as_percent_of_the_mean_size": 1.5, "mean_absolute_difference_in_changes_between_members_as_percent_of_their_mean_size": null}}}, {"quantity": "the mean over sites of the barrier of the lowest hop found at charge −1 (H moves among the metals), in eV", "methods_and_checks": ["Plane-wave PAW DFT, in periodic amorphous cells of about 72 metal atoms that a learned potential quenched and r²SCAN relaxed. r²SCAN found the structures, and the hybrids are single points there. DD-PBE0 has 1/ε∞ of exact exchange, and HISS is a double range-separated hybrid. \"HSE06, relaxed\" is no single point, but has each structure converged again in HSE06. At each charge DFT relaxed starting structures about the site, and for a full shell that stayed there a learned potential proposed more. The lowest form at the site was taken, which needn't be the lowest in the cell. Where hops were searched, it then settled, step by step, into any lower minimum that it reaches with its electrons kept, either over less than 0.2 eV or, if that minimum is no hop away, by a way no higher than its lowest hop. Values are for the settled form unless they say otherwise. H was searched throughout one sphere, of radius 3.5 Å about an O, so its forms lie at different places. At +1 it's a hydroxyl. At −1 it was searched as H⁻ on metal, and separately as a hydroxyl beside two electrons that metals trap within 4.2 Å of the H, and a level takes the lower of those in each method unless it says otherwise. That second search mostly began by drawing two metals together as the O between them made way. It had no learned potential, hops or settling, so how fast its form arises is unknown, and charge 0 wasn't started from it. A hop moves an O or H by over 1.5 Å to another site, or changes what an H is bonded to. It keeps any trapped electrons at every minimum and saddle on its way, and in r²SCAN has a barrier back of at least 0.15 eV. Its barrier is r²SCAN's highest saddle over the start, with no zero-point energy or correction for images. Where it has several, those within 0.1 eV of that one were tested too, and some lower ones, as where its prefactor is large. Its rate adds the waiting time over any of them that lengthens the wait by a quarter or more in some method. An untested one may still be the slowest. A rate is along that one way, and counts no time in any minimum but the start. A hop's end may fall further. A single hop may be undone, so these aren't the activation energies of diffusion. A hop is a site's lowest of its sort in r²SCAN, even where the defect would sooner ionise. A site has no value where none of that sort was converged, and may have none where its search suggests a lower one, so those that have one needn't be typical. Nor has it one in a method in which the hop is shallow, with a filled level at its start or a counted saddle over the conduction edge or within 0.3 eV of it. Two sites of a cell that give the same values, as where they lead to one form, count once. The methods share their sites, so they can agree on a difference that is only the sites' scatter, and the margin is only about one standard error of a difference. Against the RPA at the same structures, 36 barriers of defects with H were on average 12% lower in r²SCAN, and 7 to 8% in HSE06 and DD-PBE0, while HISS's scattered by 12%. For 24 of bare vacancies, the root mean square difference was 5% in HSE06 and DD-PBE0, 10% in r²SCAN and 14% in HISS. Converged again in cells eight times as large, in r²SCAN at the lower cutoff, 61 barriers moved by 0.10 eV (root mean square; 12% of their mean), and most where the defect rearranges the film widely. Nine more had saddles whose filled level lay over r²SCAN's conduction edge or within 0.3 eV of it, and at least four of those ionised. Even with their electrons kept at the defect, the nine fell by 25% on average (17% in HSE06 at those structures), and two by over 75%. We found no measurement of single hops in a film, or of H⁻'s, so only H⁺'s long-range diffusion was tested. For H⁺ in crystalline In₂O₃, HSE06's diffusivity at 450 °C was 6 times the measured one, within our bar of 30 times, but its activation energy was 44% (0.21 eV) too high, which misses our bar of 25%. In amorphous InGaZnO₄, HSE06's diffusivity (a geometric mean of eight cells) was off from four measured ones by a factor of 12 (from the logarithms' root mean square), within the bar of 30, being about 12 times too low at 100 °C and 19 times too high at 400. Its activation energy was 54% (0.44 eV) over the slope through those four, which misses the bar of 25%, and the other methods' were 46 to 68% over. The search was widened after the first comparison, in which HSE06 had a factor of 14 and 61%. The four are from one study, by way of a later paper's figure, of films rich in H whose ratio we took to be 1:1:1, and don't lie on one line: deuterium's slope up to 200 °C is 0.89 eV, and H's from 300 °C is 1.29. In crystalline ZnO, where we set no bar as measured slopes disagree, HSE06's diffusivity at 300 °C was about 85 times two measured ones, which traps may lower. Models of films' anneals and transistors' drift that were built on like calculations have missed their tests against measurements."], "members": [{"member": "In:Ga:Zn = 2:0:1, cooled at 30 K/ps", "note": "Over 26 of 32 sites, with a standard error of about 0.09. In r²SCAN the defect would probably ionise first at 12 of them, and the hop is shallow at 11 of them, where a larger cell would probably lower its barrier.", "HSE06": 0.94, "DD-PBE0": 0.94, "HISS": 1.02, "HSE06, relaxed": 0.93}, {"member": "In:Ga:Zn = 2:1:1, cooled at 10 K/ps", "note": "Over 28 of 32 sites, with a standard error of about 0.06. In r²SCAN the defect would probably ionise first at 5 of them.", "r²SCAN": 0.77, "HSE06": 0.79, "DD-PBE0": 0.79, "HISS": 0.86, "HSE06, relaxed": 0.79}, {"member": "In:Ga:Zn = 2:2:1, cooled at 10 K/ps", "note": "Over 27 of 32 sites, with a standard error of about 0.05. In r²SCAN the defect would probably ionise first at 2 of them.", "r²SCAN": 0.62, "HSE06": 0.62, "DD-PBE0": 0.63, "HISS": 0.68, "HSE06, relaxed": 0.62}, {"member": "In:Ga:Zn = 2:3:1, cooled at 10 K/ps", "note": "Over 28 of 32 sites, with a standard error of about 0.06. In r²SCAN the defect would probably ionise first at 4 of them.", "r²SCAN": 0.89, "HSE06": 0.91, "DD-PBE0": 0.92, "HISS": 0.99, "HSE06, relaxed": 0.91}], "agreement": {"margin": 0.13, "all methods": {"on_each_member's_sign": {"agree": 4, "disagree": 0}, "on_each_pair's_order": {"agree": 4, "disagree": 0, "too_close_to_tell": 2}}, "DD-PBE0 against HSE06": {"on_each_member's_sign": {"agree": 4, "disagree": 0}, "on_each_pair's_order": {"agree": 4, "disagree": 0, "too_close_to_tell": 2}, "mean_difference": 0.005, "mean_absolute_difference_as_percent_of_the_mean_size": 0.6, "mean_absolute_difference_in_changes_between_members_as_percent_of_their_mean_size": 3.7}, "HISS against HSE06": {"on_each_member's_sign": {"agree": 4, "disagree": 0}, "on_each_pair's_order": {"agree": 4, "disagree": 0, "too_close_to_tell": 2}, "mean_difference": 0.0725, "mean_absolute_difference_as_percent_of_the_mean_size": 8.9, "mean_absolute_difference_in_changes_between_members_as_percent_of_their_mean_size": 6.5}, "HSE06, relaxed against HSE06": {"on_each_member's_sign": {"agree": 4, "disagree": 0}, "on_each_pair's_order": {"agree": 4, "disagree": 0, "too_close_to_tell": 2}, "mean_difference": -0.0025, "mean_absolute_difference_as_percent_of_the_mean_size": 0.3, "mean_absolute_difference_in_changes_between_members_as_percent_of_their_mean_size": 2.8}, "r²SCAN against HSE06": {"on_each_member's_sign": {"agree": 3, "disagree": 0}, "on_each_pair's_order": {"agree": 2, "disagree": 0, "too_close_to_tell": 1}, "mean_difference": -0.0133, "mean_absolute_difference_as_percent_of_the_mean_size": 1.7, "mean_absolute_difference_in_changes_between_members_as_percent_of_their_mean_size": 6.9}}}, {"quantity": "the mean over sites of log10 of the rate per second of the lowest hop found at charge −1 (H moves among the metals), at 400 °C", "methods_and_checks": ["Plane-wave PAW DFT, in periodic amorphous cells of about 72 metal atoms that a learned potential quenched and r²SCAN relaxed. r²SCAN found the structures, and the hybrids are single points there. DD-PBE0 has 1/ε∞ of exact exchange, and HISS is a double range-separated hybrid. \"HSE06, relaxed\" is no single point, but has each structure converged again in HSE06. At each charge DFT relaxed starting structures about the site, and for a full shell that stayed there a learned potential proposed more. The lowest form at the site was taken, which needn't be the lowest in the cell. Where hops were searched, it then settled, step by step, into any lower minimum that it reaches with its electrons kept, either over less than 0.2 eV or, if that minimum is no hop away, by a way no higher than its lowest hop. Values are for the settled form unless they say otherwise. H was searched throughout one sphere, of radius 3.5 Å about an O, so its forms lie at different places. At +1 it's a hydroxyl. At −1 it was searched as H⁻ on metal, and separately as a hydroxyl beside two electrons that metals trap within 4.2 Å of the H, and a level takes the lower of those in each method unless it says otherwise. That second search mostly began by drawing two metals together as the O between them made way. It had no learned potential, hops or settling, so how fast its form arises is unknown, and charge 0 wasn't started from it. A hop moves an O or H by over 1.5 Å to another site, or changes what an H is bonded to. It keeps any trapped electrons at every minimum and saddle on its way, and in r²SCAN has a barrier back of at least 0.15 eV. Its barrier is r²SCAN's highest saddle over the start, with no zero-point energy or correction for images. Where it has several, those within 0.1 eV of that one were tested too, and some lower ones, as where its prefactor is large. Its rate adds the waiting time over any of them that lengthens the wait by a quarter or more in some method. An untested one may still be the slowest. A rate is along that one way, and counts no time in any minimum but the start. A hop's end may fall further. A single hop may be undone, so these aren't the activation energies of diffusion. A hop is a site's lowest of its sort in r²SCAN, even where the defect would sooner ionise. A site has no value where none of that sort was converged, and may have none where its search suggests a lower one, so those that have one needn't be typical. Nor has it one in a method in which the hop is shallow, with a filled level at its start or a counted saddle over the conduction edge or within 0.3 eV of it. Rates are from harmonic transition-state theory with quantum modes and no thermal expansion, times Skodje and Truhlar's tunnelling factor for a parabolic barrier. A prefactor is one saddle's rate divided by exp(−barrier/kT), so it includes the zero-point energy, which the barrier leaves out. Every method's rate has r²SCAN's prefactor, in which any other mode within 15 cm⁻¹ of zero counts as 15. Two sites of a cell that give the same values, as where they lead to one form, count once. The methods share their sites, so they can agree on a difference that is only the sites' scatter, and the margin is only about one standard error of a difference. Against the RPA at the same structures, 36 barriers of defects with H were on average 12% lower in r²SCAN, and 7 to 8% in HSE06 and DD-PBE0, while HISS's scattered by 12%. For 24 of bare vacancies, the root mean square difference was 5% in HSE06 and DD-PBE0, 10% in r²SCAN and 14% in HISS. Converged again in cells eight times as large, in r²SCAN at the lower cutoff, 61 barriers moved by 0.10 eV (root mean square; 12% of their mean), and most where the defect rearranges the film widely. Nine more had saddles whose filled level lay over r²SCAN's conduction edge or within 0.3 eV of it, and at least four of those ionised. Even with their electrons kept at the defect, the nine fell by 25% on average (17% in HSE06 at those structures), and two by over 75%. We found no measurement of single hops in a film, or of H⁻'s, so only H⁺'s long-range diffusion was tested. For H⁺ in crystalline In₂O₃, HSE06's diffusivity at 450 °C was 6 times the measured one, within our bar of 30 times, but its activation energy was 44% (0.21 eV) too high, which misses our bar of 25%. In amorphous InGaZnO₄, HSE06's diffusivity (a geometric mean of eight cells) was off from four measured ones by a factor of 12 (from the logarithms' root mean square), within the bar of 30, being about 12 times too low at 100 °C and 19 times too high at 400. Its activation energy was 54% (0.44 eV) over the slope through those four, which misses the bar of 25%, and the other methods' were 46 to 68% over. The search was widened after the first comparison, in which HSE06 had a factor of 14 and 61%. The four are from one study, by way of a later paper's figure, of films rich in H whose ratio we took to be 1:1:1, and don't lie on one line: deuterium's slope up to 200 °C is 0.89 eV, and H's from 300 °C is 1.29. In crystalline ZnO, where we set no bar as measured slopes disagree, HSE06's diffusivity at 300 °C was about 85 times two measured ones, which traps may lower. Models of films' anneals and transistors' drift that were built on like calculations have missed their tests against measurements."], "members": [{"member": "In:Ga:Zn = 2:0:1, cooled at 30 K/ps", "note": "Over 26 of 32 sites, with a standard error of about 0.62. In r²SCAN the defect would probably ionise first at 12 of them, and the hop is shallow at 11 of them, where a larger cell would probably lower its barrier. At 1 of the 32 sites the hop is too fast for the theory in some method, and the mean takes its formula's rate all the same, up to kT/h.", "HSE06": 6.2, "DD-PBE0": 6.2, "HISS": 5.6, "HSE06, relaxed": 6.2}, {"member": "In:Ga:Zn = 2:1:1, cooled at 10 K/ps", "note": "Over 28 of 32 sites, with a standard error of about 0.42. In r²SCAN the defect would probably ionise first at 5 of them.", "r²SCAN": 7.4, "HSE06": 7.3, "DD-PBE0": 7.3, "HISS": 6.7, "HSE06, relaxed": 7.3}, {"member": "In:Ga:Zn = 2:2:1, cooled at 10 K/ps", "note": "Over 26 of 32 sites, with a standard error of about 0.35. In r²SCAN the defect would probably ionise first at 1 of them.", "r²SCAN": 8.5, "HSE06": 8.4, "DD-PBE0": 8.3, "HISS": 8.0, "HSE06, relaxed": 8.4}, {"member": "In:Ga:Zn = 2:3:1, cooled at 10 K/ps", "note": "Over 28 of 32 sites, with a standard error of about 0.47. In r²SCAN the defect would probably ionise first at 4 of them.", "r²SCAN": 6.6, "HSE06": 6.4, "DD-PBE0": 6.3, "HISS": 5.8, "HSE06, relaxed": 6.4}], "agreement": {"margin": 0.87, "all methods": {"on_each_member's_sign": {"agree": 4, "disagree": 0}, "on_each_pair's_order": {"agree": 4, "disagree": 0, "too_close_to_tell": 2}}, "DD-PBE0 against HSE06": {"on_each_member's_sign": {"agree": 4, "disagree": 0}, "on_each_pair's_order": {"agree": 5, "disagree": 0, "too_close_to_tell": 1}, "mean_difference": -0.05, "mean_absolute_difference_as_percent_of_the_mean_size": 0.7, "mean_absolute_difference_in_changes_between_members_as_percent_of_their_mean_size": 5.3}, "HISS against HSE06": {"on_each_member's_sign": {"agree": 4, "disagree": 0}, "on_each_pair's_order": {"agree": 5, "disagree": 0, "too_close_to_tell": 1}, "mean_difference": -0.55, "mean_absolute_difference_as_percent_of_the_mean_size": 7.8, "mean_absolute_difference_in_changes_between_members_as_percent_of_their_mean_size": 8.0}, "HSE06, relaxed against HSE06": {"on_each_member's_sign": {"agree": 4, "disagree": 0}, "on_each_pair's_order": {"agree": 5, "disagree": 0, "too_close_to_tell": 1}, "mean_difference": 0.0, "mean_absolute_difference_as_percent_of_the_mean_size": 0.0, "mean_absolute_difference_in_changes_between_members_as_percent_of_their_mean_size": 0.0}, "r²SCAN against HSE06": {"on_each_member's_sign": {"agree": 3, "disagree": 0}, "on_each_pair's_order": {"agree": 2, "disagree": 0, "too_close_to_tell": 1}, "mean_difference": 0.133, "mean_absolute_difference_as_percent_of_the_mean_size": 1.8, "mean_absolute_difference_in_changes_between_members_as_percent_of_their_mean_size": 5.0}}}, {"quantity": "the mean over sites of the barrier of the lowest hop found at charge −1 (from H on metal to a hydroxyl), in eV", "methods_and_checks": ["Plane-wave PAW DFT, in periodic amorphous cells of about 72 metal atoms that a learned potential quenched and r²SCAN relaxed. r²SCAN found the structures, and the hybrids are single points there. DD-PBE0 has 1/ε∞ of exact exchange, and HISS is a double range-separated hybrid. \"HSE06, relaxed\" is no single point, but has each structure converged again in HSE06. At each charge DFT relaxed starting structures about the site, and for a full shell that stayed there a learned potential proposed more. The lowest form at the site was taken, which needn't be the lowest in the cell. Where hops were searched, it then settled, step by step, into any lower minimum that it reaches with its electrons kept, either over less than 0.2 eV or, if that minimum is no hop away, by a way no higher than its lowest hop. Values are for the settled form unless they say otherwise. H was searched throughout one sphere, of radius 3.5 Å about an O, so its forms lie at different places. At +1 it's a hydroxyl. At −1 it was searched as H⁻ on metal, and separately as a hydroxyl beside two electrons that metals trap within 4.2 Å of the H, and a level takes the lower of those in each method unless it says otherwise. That second search mostly began by drawing two metals together as the O between them made way. It had no learned potential, hops or settling, so how fast its form arises is unknown, and charge 0 wasn't started from it. A hop moves an O or H by over 1.5 Å to another site, or changes what an H is bonded to. It keeps any trapped electrons at every minimum and saddle on its way, and in r²SCAN has a barrier back of at least 0.15 eV. Its barrier is r²SCAN's highest saddle over the start, with no zero-point energy or correction for images. Where it has several, those within 0.1 eV of that one were tested too, and some lower ones, as where its prefactor is large. Its rate adds the waiting time over any of them that lengthens the wait by a quarter or more in some method. An untested one may still be the slowest. A rate is along that one way, and counts no time in any minimum but the start. A hop's end may fall further. A single hop may be undone, so these aren't the activation energies of diffusion. A hop is a site's lowest of its sort in r²SCAN, even where the defect would sooner ionise. A site has no value where none of that sort was converged, and may have none where its search suggests a lower one, so those that have one needn't be typical. Nor has it one in a method in which the hop is shallow, with a filled level at its start or a counted saddle over the conduction edge or within 0.3 eV of it. Two sites of a cell that give the same values, as where they lead to one form, count once. The methods share their sites, so they can agree on a difference that is only the sites' scatter, and the margin is only about one standard error of a difference. Against the RPA at the same structures, 36 barriers of defects with H were on average 12% lower in r²SCAN, and 7 to 8% in HSE06 and DD-PBE0, while HISS's scattered by 12%. For 24 of bare vacancies, the root mean square difference was 5% in HSE06 and DD-PBE0, 10% in r²SCAN and 14% in HISS. Converged again in cells eight times as large, in r²SCAN at the lower cutoff, 61 barriers moved by 0.10 eV (root mean square; 12% of their mean), and most where the defect rearranges the film widely. Nine more had saddles whose filled level lay over r²SCAN's conduction edge or within 0.3 eV of it, and at least four of those ionised. Even with their electrons kept at the defect, the nine fell by 25% on average (17% in HSE06 at those structures), and two by over 75%. We found no measurement of single hops in a film, or of H⁻'s, so only H⁺'s long-range diffusion was tested. For H⁺ in crystalline In₂O₃, HSE06's diffusivity at 450 °C was 6 times the measured one, within our bar of 30 times, but its activation energy was 44% (0.21 eV) too high, which misses our bar of 25%. In amorphous InGaZnO₄, HSE06's diffusivity (a geometric mean of eight cells) was off from four measured ones by a factor of 12 (from the logarithms' root mean square), within the bar of 30, being about 12 times too low at 100 °C and 19 times too high at 400. Its activation energy was 54% (0.44 eV) over the slope through those four, which misses the bar of 25%, and the other methods' were 46 to 68% over. The search was widened after the first comparison, in which HSE06 had a factor of 14 and 61%. The four are from one study, by way of a later paper's figure, of films rich in H whose ratio we took to be 1:1:1, and don't lie on one line: deuterium's slope up to 200 °C is 0.89 eV, and H's from 300 °C is 1.29. In crystalline ZnO, where we set no bar as measured slopes disagree, HSE06's diffusivity at 300 °C was about 85 times two measured ones, which traps may lower. Models of films' anneals and transistors' drift that were built on like calculations have missed their tests against measurements."], "members": [{"member": "In:Ga:Zn = 2:0:1, cooled at 30 K/ps", "note": "Over 9 of 32 sites, with a standard error of about 0.13. In r²SCAN the defect would probably ionise first at 5 of them, and the hop is shallow at 7 of them, where a larger cell would probably lower its barrier.", "HSE06": 1.25, "DD-PBE0": 1.26, "HISS": 1.48, "HSE06, relaxed": 1.23}, {"member": "In:Ga:Zn = 2:1:1, cooled at 10 K/ps", "note": "Over 8 of 32 sites, with a standard error of about 0.12. In r²SCAN the defect would probably ionise first at 1 of them, and the hop is shallow at 6 of them, where a larger cell would probably lower its barrier.", "HSE06": 1.15, "DD-PBE0": 1.18, "HISS": 1.35, "HSE06, relaxed": 1.15}, {"member": "In:Ga:Zn = 2:2:1, cooled at 10 K/ps", "note": "Over 11 of 32 sites, with a standard error of about 0.07. In r²SCAN the defect would probably ionise first at 1 of them, and the hop is shallow at 7 of them, where a larger cell would probably lower its barrier.", "HSE06": 1.21, "DD-PBE0": 1.26, "HISS": 1.44, "HSE06, relaxed": 1.21}, {"member": "In:Ga:Zn = 2:3:1, cooled at 10 K/ps", "note": "Over 12 of 32 sites, with a standard error of about 0.11. In r²SCAN the defect would probably ionise first at 1 of them, and the hop is shallow at 4 of them, where a larger cell would probably lower its barrier.", "HSE06": 1.18, "DD-PBE0": 1.23, "HISS": 1.39, "HSE06, relaxed": 1.18}], "agreement": {"margin": 0.18, "all methods": {"on_each_member's_sign": {"agree": 4, "disagree": 0}, "on_each_pair's_order": {"agree": 0, "disagree": 0, "too_close_to_tell": 6}}, "DD-PBE0 against HSE06": {"on_each_member's_sign": {"agree": 4, "disagree": 0}, "on_each_pair's_order": {"agree": 0, "disagree": 0, "too_close_to_tell": 6}, "mean_difference": 0.035, "mean_absolute_difference_as_percent_of_the_mean_size": 2.9, "mean_absolute_difference_in_changes_between_members_as_percent_of_their_mean_size": null}, "HISS against HSE06": {"on_each_member's_sign": {"agree": 4, "disagree": 0}, "on_each_pair's_order": {"agree": 0, "disagree": 0, "too_close_to_tell": 6}, "mean_difference": 0.218, "mean_absolute_difference_as_percent_of_the_mean_size": 18.2, "mean_absolute_difference_in_changes_between_members_as_percent_of_their_mean_size": null}, "HSE06, relaxed against HSE06": {"on_each_member's_sign": {"agree": 4, "disagree": 0}, "on_each_pair's_order": {"agree": 0, "disagree": 0, "too_close_to_tell": 6}, "mean_difference": -0.005, "mean_absolute_difference_as_percent_of_the_mean_size": 0.4, "mean_absolute_difference_in_changes_between_members_as_percent_of_their_mean_size": null}}}, {"quantity": "the mean over sites of log10 of the rate per second of the lowest hop found at charge −1 (from H on metal to a hydroxyl), at 400 °C", "methods_and_checks": ["Plane-wave PAW DFT, in periodic amorphous cells of about 72 metal atoms that a learned potential quenched and r²SCAN relaxed. r²SCAN found the structures, and the hybrids are single points there. DD-PBE0 has 1/ε∞ of exact exchange, and HISS is a double range-separated hybrid. \"HSE06, relaxed\" is no single point, but has each structure converged again in HSE06. At each charge DFT relaxed starting structures about the site, and for a full shell that stayed there a learned potential proposed more. The lowest form at the site was taken, which needn't be the lowest in the cell. Where hops were searched, it then settled, step by step, into any lower minimum that it reaches with its electrons kept, either over less than 0.2 eV or, if that minimum is no hop away, by a way no higher than its lowest hop. Values are for the settled form unless they say otherwise. H was searched throughout one sphere, of radius 3.5 Å about an O, so its forms lie at different places. At +1 it's a hydroxyl. At −1 it was searched as H⁻ on metal, and separately as a hydroxyl beside two electrons that metals trap within 4.2 Å of the H, and a level takes the lower of those in each method unless it says otherwise. That second search mostly began by drawing two metals together as the O between them made way. It had no learned potential, hops or settling, so how fast its form arises is unknown, and charge 0 wasn't started from it. A hop moves an O or H by over 1.5 Å to another site, or changes what an H is bonded to. It keeps any trapped electrons at every minimum and saddle on its way, and in r²SCAN has a barrier back of at least 0.15 eV. Its barrier is r²SCAN's highest saddle over the start, with no zero-point energy or correction for images. Where it has several, those within 0.1 eV of that one were tested too, and some lower ones, as where its prefactor is large. Its rate adds the waiting time over any of them that lengthens the wait by a quarter or more in some method. An untested one may still be the slowest. A rate is along that one way, and counts no time in any minimum but the start. A hop's end may fall further. A single hop may be undone, so these aren't the activation energies of diffusion. A hop is a site's lowest of its sort in r²SCAN, even where the defect would sooner ionise. A site has no value where none of that sort was converged, and may have none where its search suggests a lower one, so those that have one needn't be typical. Nor has it one in a method in which the hop is shallow, with a filled level at its start or a counted saddle over the conduction edge or within 0.3 eV of it. Rates are from harmonic transition-state theory with quantum modes and no thermal expansion, times Skodje and Truhlar's tunnelling factor for a parabolic barrier. A prefactor is one saddle's rate divided by exp(−barrier/kT), so it includes the zero-point energy, which the barrier leaves out. Every method's rate has r²SCAN's prefactor, in which any other mode within 15 cm⁻¹ of zero counts as 15. Two sites of a cell that give the same values, as where they lead to one form, count once. The methods share their sites, so they can agree on a difference that is only the sites' scatter, and the margin is only about one standard error of a difference. Against the RPA at the same structures, 36 barriers of defects with H were on average 12% lower in r²SCAN, and 7 to 8% in HSE06 and DD-PBE0, while HISS's scattered by 12%. For 24 of bare vacancies, the root mean square difference was 5% in HSE06 and DD-PBE0, 10% in r²SCAN and 14% in HISS. Converged again in cells eight times as large, in r²SCAN at the lower cutoff, 61 barriers moved by 0.10 eV (root mean square; 12% of their mean), and most where the defect rearranges the film widely. Nine more had saddles whose filled level lay over r²SCAN's conduction edge or within 0.3 eV of it, and at least four of those ionised. Even with their electrons kept at the defect, the nine fell by 25% on average (17% in HSE06 at those structures), and two by over 75%. We found no measurement of single hops in a film, or of H⁻'s, so only H⁺'s long-range diffusion was tested. For H⁺ in crystalline In₂O₃, HSE06's diffusivity at 450 °C was 6 times the measured one, within our bar of 30 times, but its activation energy was 44% (0.21 eV) too high, which misses our bar of 25%. In amorphous InGaZnO₄, HSE06's diffusivity (a geometric mean of eight cells) was off from four measured ones by a factor of 12 (from the logarithms' root mean square), within the bar of 30, being about 12 times too low at 100 °C and 19 times too high at 400. Its activation energy was 54% (0.44 eV) over the slope through those four, which misses the bar of 25%, and the other methods' were 46 to 68% over. The search was widened after the first comparison, in which HSE06 had a factor of 14 and 61%. The four are from one study, by way of a later paper's figure, of films rich in H whose ratio we took to be 1:1:1, and don't lie on one line: deuterium's slope up to 200 °C is 0.89 eV, and H's from 300 °C is 1.29. In crystalline ZnO, where we set no bar as measured slopes disagree, HSE06's diffusivity at 300 °C was about 85 times two measured ones, which traps may lower. Models of films' anneals and transistors' drift that were built on like calculations have missed their tests against measurements."], "members": [{"member": "In:Ga:Zn = 2:0:1, cooled at 30 K/ps", "note": "Over 9 of 32 sites, with a standard error of about 0.86. In r²SCAN the defect would probably ionise first at 5 of them, and the hop is shallow at 7 of them, where a larger cell would probably lower its barrier.", "HSE06": 4.9, "DD-PBE0": 4.8, "HISS": 3.2, "HSE06, relaxed": 5.1}, {"member": "In:Ga:Zn = 2:1:1, cooled at 10 K/ps", "note": "Over 8 of 32 sites, with a standard error of about 0.88. In r²SCAN the defect would probably ionise first at 1 of them, and the hop is shallow at 6 of them, where a larger cell would probably lower its barrier.", "HSE06": 5.3, "DD-PBE0": 5.0, "HISS": 3.8, "HSE06, relaxed": 5.2}, {"member": "In:Ga:Zn = 2:2:1, cooled at 10 K/ps", "note": "Over 11 of 32 sites, with a standard error of about 0.54. In r²SCAN the defect would probably ionise first at 1 of them, and the hop is shallow at 7 of them, where a larger cell would probably lower its barrier.", "HSE06": 5.0, "DD-PBE0": 4.7, "HISS": 3.3, "HSE06, relaxed": 5.0}, {"member": "In:Ga:Zn = 2:3:1, cooled at 10 K/ps", "note": "Over 12 of 32 sites, with a standard error of about 0.70. In r²SCAN the defect would probably ionise first at 1 of them, and the hop is shallow at 4 of them, where a larger cell would probably lower its barrier.", "HSE06": 5.2, "DD-PBE0": 4.9, "HISS": 3.7, "HSE06, relaxed": 5.2}], "agreement": {"margin": 1.24, "all methods": {"on_each_member's_sign": {"agree": 4, "disagree": 0}, "on_each_pair's_order": {"agree": 0, "disagree": 0, "too_close_to_tell": 6}}, "DD-PBE0 against HSE06": {"on_each_member's_sign": {"agree": 4, "disagree": 0}, "on_each_pair's_order": {"agree": 0, "disagree": 0, "too_close_to_tell": 6}, "mean_difference": -0.25, "mean_absolute_difference_as_percent_of_the_mean_size": 4.9, "mean_absolute_difference_in_changes_between_members_as_percent_of_their_mean_size": null}, "HISS against HSE06": {"on_each_member's_sign": {"agree": 4, "disagree": 0}, "on_each_pair's_order": {"agree": 0, "disagree": 0, "too_close_to_tell": 6}, "mean_difference": -1.6, "mean_absolute_difference_as_percent_of_the_mean_size": 31.4, "mean_absolute_difference_in_changes_between_members_as_percent_of_their_mean_size": null}, "HSE06, relaxed against HSE06": {"on_each_member's_sign": {"agree": 4, "disagree": 0}, "on_each_pair's_order": {"agree": 0, "disagree": 0, "too_close_to_tell": 6}, "mean_difference": 0.025, "mean_absolute_difference_as_percent_of_the_mean_size": 1.5, "mean_absolute_difference_in_changes_between_members_as_percent_of_their_mean_size": null}}}]}